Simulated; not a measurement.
{"material": "Sn in Cu at 650 K", "family": "solutes at the grain boundaries of a chip's metals", "design": {"metal": "Cu", "solute": "Sn", "kelvin": 650}, "subject": "A solute's segregation to high-angle grain boundaries of a metal", "method": "The DFT code: r²SCAN with PAW at 420 eV and Gaussian smearing of 0.2 eV, extrapolated to none, with spin where the host is Ni, and a starting spin on solutes that may keep one. One solute lies in a cube of 108 atoms, or at one of three high-angle boundaries in a periodic bicrystal of 88 to 100. The learned potential PET-OMat (or PET-MAD, for O and F in Ni) picks up to four sites at each, and DFT relaxes them. The boundaries' widths, the harmonic vibrations and the thermal expansion come from such a potential. White and Coghlan's isotherm combines the sites. Each energy is corrected, from DFT's stress, for the strain that the cell would release if the grain could swell or the boundary widen. The boundary's stiffness is the potential's.", "check_against_measurements": {"summary": "Fourteen pairs, eleven in Cu or Ni and one each in Al, Pt and Nb, were compared with tracer diffusion, Auger spectra, microanalysis and boundary energies (among them Divinski and co-workers' on Ag, Bi, Ge and Ni in Cu), whose methods can differ by 0.3 eV, and by 0.9 for Fe in Cu. The change between two solutes, which was tested only in Cu and Ni, was 0.28 eV off, against 0.46 for predicting no change (in Cu alone, 0.27 against 0.34), with 17 of 18 large changes in the right direction, and our values were on average 0.2 eV too strong, and up to 0.5, or 0.7 for Co in Nb, a metal that isn't offered because one of our boundaries in it is unsound. The measured values were about 0.6 of ours, so the error grows with the strength, and none stronger than −1.1 eV was checked outside Fe. In Fe, which isn't offered, ten pairs did worse than predicting no change (0.55 against 0.35). Six more pairs, whose measurements are probably only bounds, came out 0.2 to 0.7 eV stronger than those, and nothing checks a solute in Ag, the deepest site or the added volume. The clean boundaries' energies, which the reports print, failed a check against hot metals (0.92 J/m² in Cu, against 0.63).", "properties": {"free energy of segregation to the boundaries": {"bar": "missed, with an error in a change of 0.28 eV on the fourteen pairs that we picked after seeing the measurements and before calculating, which is just at the bar and beats the 0.46 of predicting no change, and of 0.47 eV, with 12 of 18 large changes in the right direction, under the rules as first written, where predicting no change gives 0.39", "least_change_taken_as_resolved": "0.55 eV"}}, "failed": {"a clean boundary's energy": "an error in a change of 0.60 in the logarithm, against a bar of 0.30 and 0.50 for predicting no change"}}, "limits": "Three ordered boundaries stand for a polycrystal's. The sites fill independently, so solutes neither attract nor repel one another, beyond their own images 7 to 10 Å away. Whether the solute would dissolve or precipitate isn't tested. A site is set aside if the boundary rebuilds around it and stays so without the solute. In the small cell one grain can slide about 1 Å towards a solute. Such sites are kept, and their number is rough. A solute with no preference comes out near −0.05 eV, since the sites that are counted can make several monolayers. A solute with spin starts from one state in each cell, and no lower one is sought. In test cells of non-magnetic metals, of which only Cu's had a grain boundary, other starts lowered none by more than 0.13 eV, except Co in Au (0.7 eV).", "values": [{"property": "volume that one dissolved atom adds", "value": 10.581, "unit": "Å³"}, {"property": "free energy of segregation to the boundaries", "value": -0.601, "unit": "eV"}, {"property": "segregation energy at the deepest site that was calculated", "value": -1.007, "unit": "eV"}], "free_energy_of_segregation_eV_by_kelvin": {"400": -0.634, "500": -0.62, "600": -0.607, "700": -0.595, "800": -0.583, "900": -0.571}, "report": "Cu is fcc here, with a = 3.577 Å and a bulk modulus of 163 GPa.\nIn the grain, Sn (in place of one Cu, 12 neighbours at 2.62 Å and the next at 3.59) changes the volume by +10.58 Å³, or +92% of one Cu atom's. The learned potential PET-OMat relaxed that cell, and r²SCAN's forces on it were too small to ask for a further step.\nThe energy to move one Sn from the grain to each site, without vibrations, so that a negative one attracts it. The learned potential PET-OMat picked and first relaxed these sites, and r²SCAN in the DFT code relaxed them further wherever its forces asked for that. A site's number names a place in that clean boundary, and is the same for every solute in this metal. Its count can take in other sites that are nearly alike.\n  Σ5(210) tilt, clean 1.04 J/m² at 0 K:\n    -1.01 eV, counted as 7.0 sites/nm² (in place of one Cu, 0.0 Å from site 3, 12 neighbours at 2.69–2.75 Å and the next at 3.55)\n    -0.64 eV, counted as 14.0 sites/nm² (in place of one Cu, 0.4 Å from site 2, 12 neighbours at 2.55–3.05 Å and the next at 3.30)\n    -0.53 eV, counted as 14.0 sites/nm² (in place of one Cu, 0.2 Å from site 1, with like sites only 2.27 Å apart, 10 neighbours at 2.38–2.79 Å and the next at 3.47)\n  Σ9(221) tilt, clean 0.86 J/m² at 0 K:\n    -0.38 eV, counted as 10.4 sites/nm² (in place of one Cu, 0.2 Å from site 5, with like sites only 2.53 Å apart, 13 neighbours at 2.57–3.28 Å and the next at 3.70)\n    -0.29 eV, counted as 10.4 sites/nm² (in place of one Cu, 0.2 Å from site 3, with like sites only 2.53 Å apart, 11 neighbours at 2.45–2.85 Å and the next at 3.35)\n    -0.27 eV, counted as 5.2 sites/nm² (in place of one Cu, 0.1 Å from site 2, with like sites only 2.53 Å apart, 10 neighbours at 2.50–2.64 Å and the next at 3.36)\n    Sites set aside, since the metal stayed rebuilt in the potential once the solute was gone: 2.\n  Σ5(100) twist, clean 0.87 J/m² at 0 K:\n    -0.75 eV, counted as 6.3 sites/nm² (in place of one Cu, 0.2 Å from site 4, 12 neighbours at 2.68–2.70 Å and the next at 3.51)\n    -0.75 eV, counted as 6.3 sites/nm² (in place of one Cu, 0.0 Å from site 2, 12 neighbours at 2.69–2.70 Å and the next at 3.51)\n    -0.19 eV, counted as 25.0 sites/nm² (in place of one Cu, 0.1 Å from site 3, with like sites only 2.49 Å apart, 12 neighbours at 2.56–2.69 Å and the next at 3.48)\nTo the three boundaries together, at 650 K and a quarter of a monolayer, the free energy of segregation is -0.60 eV. It would be -0.71 without the vibrations and thermal expansion, which are the learned potential's, on the structures that it relaxed.", "cells": [{"cell": "clean grain", "dft_version": "0.2.0", "k_mesh": [6, 6, 6], "energy_eV": -716173.368090774, "stress_GPa": [[-0.0239, 0.0, -0.0], [0.0, -0.0239, -0.0], [-0.0, -0.0, -0.0239]], "total_site_moment_bohr_magnetons": 0.0, "start_made_by": "the ideal lattice", "start_angstrom": {"symbols": ["Cu", "Cu", "Cu", "Cu", "Cu", "Cu", "Cu", "Cu", "Cu", "Cu", "Cu", "Cu", "Cu", "Cu", "Cu", "Cu", "Cu", "Cu", "Cu", "Cu", "Cu", "Cu", "Cu", "Cu", "Cu", "Cu", "Cu", "Cu", "Cu", "Cu", "Cu", "Cu", "Cu", "Cu", "Cu", "Cu", "Cu", "Cu", "Cu", "Cu", "Cu", "Cu", "Cu", "Cu", "Cu", "Cu", "Cu", "Cu", "Cu", "Cu", "Cu", "Cu", "Cu", "Cu", "Cu", "Cu", "Cu", "Cu", "Cu", "Cu", "Cu", "Cu", "Cu", "Cu", "Cu", "Cu", "Cu", "Cu", "Cu", "Cu", "Cu", "Cu", "Cu", "Cu", "Cu", "Cu", "Cu", "Cu", "Cu", "Cu", "Cu", "Cu", "Cu", "Cu", "Cu", "Cu", "Cu", "Cu", "Cu", "Cu", "Cu", "Cu", "Cu", "Cu", "Cu", "Cu", "Cu", "Cu", "Cu", "Cu", "Cu", "Cu", "Cu", "Cu", "Cu", "Cu", "Cu", "Cu"], "cell": [[10.7304, 0.0, 0.0], [0.0, 10.7304, 0.0], [0.0, 0.0, 10.7304]], "positions": [[0.0, 0.0, 0.0], [0.0, 1.7884, 1.7884], [1.7884, 0.0, 1.7884], [1.7884, 1.7884, 0.0], [0.0, 0.0, 3.5768], [0.0, 1.7884, 5.3652], [1.7884, 0.0, 5.3652], [1.7884, 1.7884, 3.5768], [0.0, 0.0, 7.1536], [0.0, 1.7884, 8.942], [1.7884, 0.0, 8.942], [1.7884, 1.7884, 7.1536], [0.0, 3.5768, 0.0], [0.0, 5.3652, 1.7884], [1.7884, 3.5768, 1.7884], [1.7884, 5.3652, 0.0], [0.0, 3.5768, 3.5768], [0.0, 5.3652, 5.3652], [1.7884, 3.5768, 5.3652], [1.7884, 5.3652, 3.5768], [0.0, 3.5768, 7.1536], [0.0, 5.3652, 8.942], [1.7884, 3.5768, 8.942], [1.7884, 5.3652, 7.1536], [0.0, 7.1536, 0.0], [0.0, 8.942, 1.7884], [1.7884, 7.1536, 1.7884], [1.7884, 8.942, 0.0], [0.0, 7.1536, 3.5768], [0.0, 8.942, 5.3652], [1.7884, 7.1536, 5.3652], [1.7884, 8.942, 3.5768], [0.0, 7.1536, 7.1536], [0.0, 8.942, 8.942], [1.7884, 7.1536, 8.942], [1.7884, 8.942, 7.1536], [3.5768, 0.0, 0.0], [3.5768, 1.7884, 1.7884], [5.3652, 0.0, 1.7884], [5.3652, 1.7884, 0.0], [3.5768, 0.0, 3.5768], [3.5768, 1.7884, 5.3652], [5.3652, 0.0, 5.3652], [5.3652, 1.7884, 3.5768], [3.5768, 0.0, 7.1536], [3.5768, 1.7884, 8.942], [5.3652, 0.0, 8.942], [5.3652, 1.7884, 7.1536], [3.5768, 3.5768, 0.0], [3.5768, 5.3652, 1.7884], [5.3652, 3.5768, 1.7884], [5.3652, 5.3652, 0.0], [3.5768, 3.5768, 3.5768], [3.5768, 5.3652, 5.3652], [5.3652, 3.5768, 5.3652], [5.3652, 5.3652, 3.5768], [3.5768, 3.5768, 7.1536], [3.5768, 5.3652, 8.942], [5.3652, 3.5768, 8.942], [5.3652, 5.3652, 7.1536], [3.5768, 7.1536, 0.0], [3.5768, 8.942, 1.7884], [5.3652, 7.1536, 1.7884], [5.3652, 8.942, 0.0], [3.5768, 7.1536, 3.5768], [3.5768, 8.942, 5.3652], [5.3652, 7.1536, 5.3652], [5.3652, 8.942, 3.5768], [3.5768, 7.1536, 7.1536], [3.5768, 8.942, 8.942], [5.3652, 7.1536, 8.942], [5.3652, 8.942, 7.1536], [7.1536, 0.0, 0.0], [7.1536, 1.7884, 1.7884], [8.942, 0.0, 1.7884], [8.942, 1.7884, 0.0], [7.1536, 0.0, 3.5768], [7.1536, 1.7884, 5.3652], [8.942, 0.0, 5.3652], [8.942, 1.7884, 3.5768], [7.1536, 0.0, 7.1536], [7.1536, 1.7884, 8.942], [8.942, 0.0, 8.942], [8.942, 1.7884, 7.1536], [7.1536, 3.5768, 0.0], [7.1536, 5.3652, 1.7884], [8.942, 3.5768, 1.7884], [8.942, 5.3652, 0.0], [7.1536, 3.5768, 3.5768], [7.1536, 5.3652, 5.3652], [8.942, 3.5768, 5.3652], [8.942, 5.3652, 3.5768], [7.1536, 3.5768, 7.1536], [7.1536, 5.3652, 8.942], [8.942, 3.5768, 8.942], [8.942, 5.3652, 7.1536], [7.1536, 7.1536, 0.0], [7.1536, 8.942, 1.7884], [8.942, 7.1536, 1.7884], [8.942, 8.942, 0.0], [7.1536, 7.1536, 3.5768], [7.1536, 8.942, 5.3652], [8.942, 7.1536, 5.3652], [8.942, 8.942, 3.5768], [7.1536, 7.1536, 7.1536], [7.1536, 8.942, 8.942], [8.942, 7.1536, 8.942], [8.942, 8.942, 7.1536]]}, "relaxed_by_dft_angstrom": {"symbols": ["Cu", "Cu", "Cu", "Cu", "Cu", "Cu", "Cu", "Cu", "Cu", "Cu", "Cu", "Cu", "Cu", "Cu", "Cu", "Cu", "Cu", "Cu", "Cu", "Cu", "Cu", "Cu", "Cu", "Cu", "Cu", "Cu", "Cu", "Cu", "Cu", "Cu", "Cu", "Cu", "Cu", "Cu", "Cu", "Cu", "Cu", "Cu", "Cu", "Cu", "Cu", "Cu", "Cu", "Cu", "Cu", "Cu", "Cu", "Cu", "Cu", "Cu", "Cu", "Cu", "Cu", "Cu", "Cu", "Cu", "Cu", "Cu", "Cu", "Cu", "Cu", "Cu", "Cu", "Cu", "Cu", "Cu", "Cu", "Cu", "Cu", "Cu", "Cu", "Cu", "Cu", "Cu", "Cu", "Cu", "Cu", "Cu", "Cu", "Cu", "Cu", "Cu", "Cu", "Cu", "Cu", "Cu", "Cu", "Cu", "Cu", "Cu", "Cu", "Cu", "Cu", "Cu", "Cu", "Cu", "Cu", "Cu", "Cu", "Cu", "Cu", "Cu", "Cu", "Cu", "Cu", "Cu", "Cu", "Cu"], "cell": [[10.7304, 0.0, 0.0], [0.0, 10.7304, 0.0], [0.0, 0.0, 10.7304]], "positions": [[-0.0, -0.0, -0.0], [-0.0, 1.7884, 1.7884], [1.7884, -0.0, 1.7884], [1.7884, 1.7884, -0.0], [-0.0, -0.0, 3.5768], [-0.0, 1.7884, 5.3652], [1.7884, -0.0, 5.3652], [1.7884, 1.7884, 3.5768], [-0.0, -0.0, 7.1536], [-0.0, 1.7884, 8.942], [1.7884, -0.0, 8.942], [1.7884, 1.7884, 7.1536], [-0.0, 3.5768, -0.0], [-0.0, 5.3652, 1.7884], [1.7884, 3.5768, 1.7884], [1.7884, 5.3652, -0.0], [-0.0, 3.5768, 3.5768], [-0.0, 5.3652, 5.3652], [1.7884, 3.5768, 5.3652], [1.7884, 5.3652, 3.5768], [-0.0, 3.5768, 7.1536], [-0.0, 5.3652, 8.942], [1.7884, 3.5768, 8.942], [1.7884, 5.3652, 7.1536], [-0.0, 7.1536, -0.0], [-0.0, 8.942, 1.7884], [1.7884, 7.1536, 1.7884], [1.7884, 8.942, -0.0], [-0.0, 7.1536, 3.5768], [-0.0, 8.942, 5.3652], [1.7884, 7.1536, 5.3652], [1.7884, 8.942, 3.5768], [-0.0, 7.1536, 7.1536], [-0.0, 8.942, 8.942], [1.7884, 7.1536, 8.942], [1.7884, 8.942, 7.1536], [3.5768, -0.0, -0.0], [3.5768, 1.7884, 1.7884], [5.3652, -0.0, 1.7884], [5.3652, 1.7884, -0.0], [3.5768, -0.0, 3.5768], [3.5768, 1.7884, 5.3652], [5.3652, -0.0, 5.3652], [5.3652, 1.7884, 3.5768], [3.5768, -0.0, 7.1536], [3.5768, 1.7884, 8.942], [5.3652, -0.0, 8.942], [5.3652, 1.7884, 7.1536], [3.5768, 3.5768, -0.0], [3.5768, 5.3652, 1.7884], [5.3652, 3.5768, 1.7884], [5.3652, 5.3652, -0.0], [3.5768, 3.5768, 3.5768], [3.5768, 5.3652, 5.3652], [5.3652, 3.5768, 5.3652], [5.3652, 5.3652, 3.5768], [3.5768, 3.5768, 7.1536], [3.5768, 5.3652, 8.942], [5.3652, 3.5768, 8.942], [5.3652, 5.3652, 7.1536], [3.5768, 7.1536, -0.0], [3.5768, 8.942, 1.7884], [5.3652, 7.1536, 1.7884], [5.3652, 8.942, -0.0], [3.5768, 7.1536, 3.5768], [3.5768, 8.942, 5.3652], [5.3652, 7.1536, 5.3652], [5.3652, 8.942, 3.5768], [3.5768, 7.1536, 7.1536], [3.5768, 8.942, 8.942], [5.3652, 7.1536, 8.942], [5.3652, 8.942, 7.1536], [7.1536, -0.0, -0.0], [7.1536, 1.7884, 1.7884], [8.942, -0.0, 1.7884], [8.942, 1.7884, -0.0], [7.1536, -0.0, 3.5768], [7.1536, 1.7884, 5.3652], [8.942, -0.0, 5.3652], [8.942, 1.7884, 3.5768], [7.1536, -0.0, 7.1536], [7.1536, 1.7884, 8.942], [8.942, -0.0, 8.942], [8.942, 1.7884, 7.1536], [7.1536, 3.5768, -0.0], [7.1536, 5.3652, 1.7884], [8.942, 3.5768, 1.7884], [8.942, 5.3652, -0.0], [7.1536, 3.5768, 3.5768], [7.1536, 5.3652, 5.3652], [8.942, 3.5768, 5.3652], [8.942, 5.3652, 3.5768], [7.1536, 3.5768, 7.1536], [7.1536, 5.3652, 8.942], [8.942, 3.5768, 8.942], [8.942, 5.3652, 7.1536], [7.1536, 7.1536, -0.0], [7.1536, 8.942, 1.7884], [8.942, 7.1536, 1.7884], [8.942, 8.942, -0.0], [7.1536, 7.1536, 3.5768], [7.1536, 8.942, 5.3652], [8.942, 7.1536, 5.3652], [8.942, 8.942, 3.5768], [7.1536, 7.1536, 7.1536], [7.1536, 8.942, 8.942], [8.942, 7.1536, 8.942], [8.942, 8.942, 7.1536]]}}, {"cell": "grain with one Sn", "site": "in place of one Cu, 12 neighbours at 2.62 Å and the next at 3.59", "energy_from_the_grain_eV": 0.0, "k_mesh": [6, 6, 6], "energy_eV": -715580.2210744122, "stress_GPa": [[-1.4215, -0.0, -0.0], [-0.0, -1.4215, -0.0], [-0.0, -0.0, -1.4215]], "total_site_moment_bohr_magnetons": 0.0, "start_made_by": "relaxation in the learned potential PET-OMat", "start_angstrom": {"symbols": ["Sn", "Cu", "Cu", "Cu", "Cu", "Cu", "Cu", "Cu", "Cu", "Cu", "Cu", "Cu", "Cu", "Cu", "Cu", "Cu", "Cu", "Cu", "Cu", "Cu", "Cu", "Cu", "Cu", "Cu", "Cu", "Cu", "Cu", "Cu", "Cu", "Cu", "Cu", "Cu", "Cu", "Cu", "Cu", "Cu", "Cu", "Cu", "Cu", "Cu", "Cu", "Cu", "Cu", "Cu", "Cu", "Cu", "Cu", "Cu", "Cu", "Cu", "Cu", "Cu", "Cu", "Cu", "Cu", "Cu", "Cu", "Cu", "Cu", "Cu", "Cu", "Cu", "Cu", "Cu", "Cu", "Cu", "Cu", "Cu", "Cu", "Cu", "Cu", "Cu", "Cu", "Cu", "Cu", "Cu", "Cu", "Cu", "Cu", "Cu", "Cu", "Cu", "Cu", "Cu", "Cu", "Cu", "Cu", "Cu", "Cu", "Cu", "Cu", "Cu", "Cu", "Cu", "Cu", "Cu", "Cu", "Cu", "Cu", "Cu", "Cu", "Cu", "Cu", "Cu", "Cu", "Cu", "Cu", "Cu"], "cell": [[10.7304, 0.0, 0.0], [0.0, 10.7304, 0.0], [0.0, 0.0, 10.7304]], "positions": [[0.001142, 0.002503, 0.005775], [0.001142, 1.852001, 1.855273], [1.850639, 0.002503, 1.855273], [1.850639, 1.852001, 0.005775], [0.001142, 0.002503, 3.600178], [0.001142, 1.797368, 5.370975], [1.796006, 0.002503, 5.370975], [1.801134, 1.802496, 3.600065], [0.001142, 0.002503, 7.141772], [0.001142, 1.852001, 8.886677], [1.850639, 0.002503, 8.886677], [1.801134, 1.802496, 7.141885], [0.001142, 3.596907, 0.005775], [0.001142, 5.367703, 1.80064], [1.801134, 3.596793, 1.805768], [1.796006, 5.367703, 0.005775], [0.001142, 3.597322, 3.600594], [0.001142, 5.367703, 5.370975], [1.796158, 3.586482, 5.370975], [1.796158, 5.367703, 3.589754], [0.001142, 3.597322, 7.141356], [0.001142, 5.367703, 8.94131], [1.801134, 3.596793, 8.936182], [1.796158, 5.367703, 7.152196], [0.001142, 7.1385, 0.005775], [0.001142, 8.883405, 1.855273], [1.801134, 7.138613, 1.805768], [1.850639, 8.883405, 0.005775], [0.001142, 7.138084, 3.600594], [0.001142, 8.938038, 5.370975], [1.796158, 7.148924, 5.370975], [1.801134, 8.93291, 3.600065], [0.001142, 7.138084, 7.141356], [0.001142, 8.883405, 8.886677], [1.801134, 7.138613, 8.936182], [1.801134, 8.93291, 7.141885], [3.595545, 0.002503, 0.005775], [3.595432, 1.802496, 1.805768], [5.366342, 0.002503, 1.80064], [5.366342, 1.797368, 0.005775], [3.59596, 0.002503, 3.600594], [3.585121, 1.79752, 5.370975], [5.366342, 0.002503, 5.370975], [5.366342, 1.79752, 3.589754], [3.59596, 0.002503, 7.141356], [3.595432, 1.802496, 8.936182], [5.366342, 0.002503, 8.94131], [5.366342, 1.79752, 7.152196], [3.59596, 3.597322, 0.005775], [3.585121, 5.367703, 1.800791], [5.366342, 3.586482, 1.800791], [5.366342, 5.367703, 0.005775], [3.584407, 3.585768, 3.58904], [3.582757, 5.367703, 5.370975], [5.366342, 3.584119, 5.370975], [5.366342, 5.367703, 3.587391], [3.584407, 3.585768, 7.15291], [3.585121, 5.367703, 8.941159], [5.366342, 3.586482, 8.941159], [5.366342, 5.367703, 7.154559], [3.59596, 7.138084, 0.005775], [3.595432, 8.93291, 1.805768], [5.366342, 7.148924, 1.800791], [5.366342, 8.938038, 0.005775], [3.584407, 7.149638, 3.58904], [3.585121, 8.937887, 5.370975], [5.366342, 7.151287, 5.370975], [5.366342, 8.937887, 3.589754], [3.584407, 7.149638, 7.15291], [3.595432, 8.93291, 8.936182], [5.366342, 7.148924, 8.941159], [5.366342, 8.937887, 7.152196], [7.137138, 0.002503, 0.005775], [7.137251, 1.802496, 1.805768], [8.882044, 0.002503, 1.855273], [8.882044, 1.852001, 0.005775], [7.136723, 0.002503, 3.600594], [7.147562, 1.79752, 5.370975], [8.936677, 0.002503, 5.370975], [8.931549, 1.802496, 3.600065], [7.136723, 0.002503, 7.141356], [7.137251, 1.802496, 8.936182], [8.882044, 0.002503, 8.886677], [8.931549, 1.802496, 7.141885], [7.136723, 3.597322, 0.005775], [7.147562, 5.367703, 1.800791], [8.931549, 3.596793, 1.805768], [8.936677, 5.367703, 0.005775], [7.148276, 3.585768, 3.58904], [7.149926, 5.367703, 5.370975], [8.936525, 3.586482, 5.370975], [8.936525, 5.367703, 3.589754], [7.148276, 3.585768, 7.15291], [7.147562, 5.367703, 8.941159], [8.931549, 3.596793, 8.936182], [8.936525, 5.367703, 7.152196], [7.136723, 7.138084, 0.005775], [7.137251, 8.93291, 1.805768], [8.931549, 7.138613, 1.805768], [8.882044, 8.883405, 0.005775], [7.148276, 7.149638, 3.58904], [7.147562, 8.937887, 5.370975], [8.936525, 7.148924, 5.370975], [8.931549, 8.93291, 3.600065], [7.148276, 7.149638, 7.15291], [7.137251, 8.93291, 8.936182], [8.931549, 7.138613, 8.936182], [8.931549, 8.93291, 7.141885]]}, "relaxed_by_dft_angstrom": {"symbols": ["Sn", "Cu", "Cu", "Cu", "Cu", "Cu", "Cu", "Cu", "Cu", "Cu", "Cu", "Cu", "Cu", "Cu", "Cu", "Cu", "Cu", "Cu", "Cu", "Cu", "Cu", "Cu", "Cu", "Cu", "Cu", "Cu", "Cu", "Cu", "Cu", "Cu", "Cu", "Cu", "Cu", "Cu", "Cu", "Cu", "Cu", "Cu", "Cu", "Cu", "Cu", "Cu", "Cu", "Cu", "Cu", "Cu", "Cu", "Cu", "Cu", "Cu", "Cu", "Cu", "Cu", "Cu", "Cu", "Cu", "Cu", "Cu", "Cu", "Cu", "Cu", "Cu", "Cu", "Cu", "Cu", "Cu", "Cu", "Cu", "Cu", "Cu", "Cu", "Cu", "Cu", "Cu", "Cu", "Cu", "Cu", "Cu", "Cu", "Cu", "Cu", "Cu", "Cu", "Cu", "Cu", "Cu", "Cu", "Cu", "Cu", "Cu", "Cu", "Cu", "Cu", "Cu", "Cu", "Cu", "Cu", "Cu", "Cu", "Cu", "Cu", "Cu", "Cu", "Cu", "Cu", "Cu", "Cu", "Cu"], "cell": [[10.7304, 0.0, 0.0], [0.0, 10.7304, 0.0], [0.0, 0.0, 10.7304]], "positions": [[0.001142, 0.002503, 0.005775], [0.001142, 1.852001, 1.855273], [1.85064, 0.002503, 1.855273], [1.85064, 1.852001, 0.005775], [0.001142, 0.002503, 3.600178], [0.001142, 1.797368, 5.370975], [1.796007, 0.002503, 5.370975], [1.801134, 1.802496, 3.600065], [0.001142, 0.002503, 7.141772], [0.001142, 1.852001, 8.886677], [1.85064, 0.002503, 8.886677], [1.801134, 1.802496, 7.141885], [0.001142, 3.596906, 0.005775], [0.001142, 5.367703, 1.80064], [1.801134, 3.596793, 1.805768], [1.796007, 5.367703, 0.005775], [0.001142, 3.597322, 3.600594], [0.001142, 5.367703, 5.370975], [1.796158, 3.586482, 5.370975], [1.796158, 5.367703, 3.589754], [0.001142, 3.597322, 7.141356], [0.001142, 5.367703, 8.94131], [1.801134, 3.596793, 8.936182], [1.796158, 5.367703, 7.152196], [0.001142, 7.1385, 0.005775], [0.001142, 8.883405, 1.855273], [1.801134, 7.138613, 1.805768], [1.85064, 8.883405, 0.005775], [0.001142, 7.138084, 3.600594], [0.001142, 8.938038, 5.370975], [1.796158, 7.148924, 5.370975], [1.801134, 8.93291, 3.600065], [0.001142, 7.138084, 7.141356], [0.001142, 8.883405, 8.886677], [1.801134, 7.138613, 8.936182], [1.801134, 8.93291, 7.141885], [3.595545, 0.002503, 0.005775], [3.595432, 1.802496, 1.805768], [5.366342, 0.002503, 1.80064], [5.366342, 1.797368, 0.005775], [3.595961, 0.002503, 3.600594], [3.585121, 1.797519, 5.370975], [5.366342, 0.002503, 5.370975], [5.366342, 1.797519, 3.589754], [3.595961, 0.002503, 7.141356], [3.595432, 1.802496, 8.936182], [5.366342, 0.002503, 8.94131], [5.366342, 1.797519, 7.152196], [3.595961, 3.597322, 0.005775], [3.585121, 5.367703, 1.800791], [5.366342, 3.586482, 1.800791], [5.366342, 5.367703, 0.005775], [3.584407, 3.585768, 3.58904], [3.582758, 5.367703, 5.370975], [5.366342, 3.584119, 5.370975], [5.366342, 5.367703, 3.587391], [3.584407, 3.585768, 7.15291], [3.585121, 5.367703, 8.941159], [5.366342, 3.586482, 8.941159], [5.366342, 5.367703, 7.154559], [3.595961, 7.138084, 0.005775], [3.595432, 8.93291, 1.805768], [5.366342, 7.148924, 1.800791], [5.366342, 8.938038, 0.005775], [3.584407, 7.149638, 3.58904], [3.585121, 8.937887, 5.370975], [5.366342, 7.151287, 5.370975], [5.366342, 8.937887, 3.589754], [3.584407, 7.149638, 7.15291], [3.595432, 8.93291, 8.936182], [5.366342, 7.148924, 8.941159], [5.366342, 8.937887, 7.152196], [7.137138, 0.002503, 0.005775], [7.137252, 1.802496, 1.805768], [8.882044, 0.002503, 1.855273], [8.882044, 1.852001, 0.005775], [7.136723, 0.002503, 3.600594], [7.147562, 1.797519, 5.370975], [8.936677, 0.002503, 5.370975], [8.931549, 1.802496, 3.600065], [7.136723, 0.002503, 7.141356], [7.137252, 1.802496, 8.936182], [8.882044, 0.002503, 8.886677], [8.931549, 1.802496, 7.141885], [7.136723, 3.597322, 0.005775], [7.147562, 5.367703, 1.800791], [8.931549, 3.596793, 1.805768], [8.936677, 5.367703, 0.005775], [7.148276, 3.585768, 3.58904], [7.149926, 5.367703, 5.370975], [8.936525, 3.586482, 5.370975], [8.936525, 5.367703, 3.589754], [7.148276, 3.585768, 7.15291], [7.147562, 5.367703, 8.941159], [8.931549, 3.596793, 8.936182], [8.936525, 5.367703, 7.152196], [7.136723, 7.138084, 0.005775], [7.137252, 8.93291, 1.805768], [8.931549, 7.138613, 1.805768], [8.882044, 8.883405, 0.005775], [7.148276, 7.149638, 3.58904], [7.147562, 8.937887, 5.370975], [8.936525, 7.148924, 5.370975], [8.931549, 8.93291, 3.600065], [7.148276, 7.149638, 7.15291], [7.137252, 8.93291, 8.936182], [8.931549, 7.138613, 8.936182], [8.931549, 8.93291, 7.141885]]}}, {"cell": "clean Σ5(210) tilt boundary", "dft_version": "0.2.0", "k_mesh": [5, 4, 2], "energy_eV": -583541.2245810655, "stress_GPa": [[1.6863, 0.0022, -0.0422], [0.0022, 2.2322, -0.0148], [-0.0422, -0.0148, 0.4077]], "total_site_moment_bohr_magnetons": 0.0, "start_made_by": "relaxation in the learned potential PET-OMat", "start_angstrom": {"symbols": ["Cu", "Cu", "Cu", "Cu", "Cu", "Cu", "Cu", "Cu", "Cu", "Cu", "Cu", "Cu", "Cu", "Cu", "Cu", "Cu", "Cu", "Cu", "Cu", "Cu", "Cu", "Cu", "Cu", "Cu", "Cu", "Cu", "Cu", "Cu", "Cu", "Cu", "Cu", "Cu", "Cu", "Cu", "Cu", "Cu", "Cu", "Cu", "Cu", "Cu", "Cu", "Cu", "Cu", "Cu", "Cu", "Cu", "Cu", "Cu", "Cu", "Cu", "Cu", "Cu", "Cu", "Cu", "Cu", "Cu", "Cu", "Cu", "Cu", "Cu", "Cu", "Cu", "Cu", "Cu", "Cu", "Cu", "Cu", "Cu", "Cu", "Cu", "Cu", "Cu", "Cu", "Cu", "Cu", "Cu", "Cu", "Cu", "Cu", "Cu", "Cu", "Cu", "Cu", "Cu", "Cu", "Cu", "Cu", "Cu"], "cell": [[7.1536, 0.0, 0.0], [0.0, 7.997968, -0.0], [1.758593, 0.866447, 18.300013]], "positions": [[3.562939, 0.94351, 14.136372], [5.345896, 2.512504, 15.267033], [3.558247, 4.099285, 15.811182], [3.557075, 1.659672, 16.693875], [5.344671, 3.305756, 17.542357], [7.162472, 0.019972, 0.011272], [1.796867, 1.599619, 0.7802], [3.584463, 3.245703, 1.628682], [3.583291, 0.806091, 2.511375], [1.795642, 2.392871, 3.055524], [1.790199, 7.960849, 4.186185], [5.35631, 2.478692, 12.999108], [3.5673, 4.066663, 12.468196], [3.568505, 1.630725, 11.571535], [5.35801, 3.269943, 10.727348], [1.781552, 0.850951, 9.980081], [3.570769, 2.452688, 9.161279], [5.359986, 4.054424, 8.342476], [1.783528, 1.635432, 7.595209], [3.573033, 3.27465, 6.751022], [3.574239, 0.838712, 5.854361], [1.785228, 2.426683, 5.32345], [5.351339, 4.942494, 14.136372], [7.134296, 6.511488, 15.267033], [5.346647, 8.098268, 15.811182], [5.345475, 5.658656, 16.693875], [7.133071, 7.30474, 17.542357], [1.797272, 4.018956, 0.011272], [3.585267, 5.598603, 0.7802], [5.372863, 7.244687, 1.628682], [5.371691, 4.805074, 2.511375], [3.584042, 6.391855, 3.055524], [3.578599, 3.961865, 4.186185], [7.14471, 6.477676, 12.999108], [5.3557, 8.065647, 12.468196], [5.356905, 5.629709, 11.571535], [7.14641, 7.268927, 10.727348], [3.569952, 4.849935, 9.980081], [5.359169, 6.451671, 9.161279], [7.148386, 8.053408, 8.342476], [3.571928, 5.634416, 7.595209], [5.361433, 7.273634, 6.751022], [5.362639, 4.837696, 5.854361], [3.573628, 6.425667, 5.32345], [7.139739, 0.94351, 14.136372], [1.769096, 2.512504, 15.267033], [7.135047, 4.099285, 15.811182], [7.133875, 1.659672, 16.693875], [1.767871, 3.305756, 17.542357], [3.585672, 0.019972, 0.011272], [5.373667, 1.599619, 0.7802], [7.161263, 3.245703, 1.628682], [7.160091, 0.806091, 2.511375], [5.372442, 2.392871, 3.055524], [5.366999, 7.960849, 4.186185], [1.77951, 2.478692, 12.999108], [7.1441, 4.066663, 12.468196], [7.145305, 1.630725, 11.571535], [1.78121, 3.269943, 10.727348], [5.358352, 0.850951, 9.980081], [7.147569, 2.452688, 9.161279], [1.783186, 4.054424, 8.342476], [5.360328, 1.635432, 7.595209], [7.149833, 3.27465, 6.751022], [7.151039, 0.838712, 5.854361], [5.362028, 2.426683, 5.32345], [1.774539, 4.942494, 14.136372], [3.557496, 6.511488, 15.267033], [1.769847, 8.098268, 15.811182], [1.768675, 5.658656, 16.693875], [3.556271, 7.30474, 17.542357], [5.374072, 4.018956, 0.011272], [7.162067, 5.598603, 0.7802], [1.796063, 7.244687, 1.628682], [1.794891, 4.805074, 2.511375], [7.160842, 6.391855, 3.055524], [7.155399, 3.961865, 4.186185], [3.56791, 6.477676, 12.999108], [1.7789, 8.065647, 12.468196], [1.780105, 5.629709, 11.571535], [3.56961, 7.268927, 10.727348], [7.146752, 4.849935, 9.980081], [1.782369, 6.451671, 9.161279], [3.571586, 8.053408, 8.342476], [7.148728, 5.634416, 7.595209], [1.784633, 7.273634, 6.751022], [1.785839, 4.837696, 5.854361], [7.150428, 6.425667, 5.32345]]}, "relaxed_by_dft_angstrom": {"symbols": ["Cu", "Cu", "Cu", "Cu", "Cu", "Cu", "Cu", "Cu", "Cu", "Cu", "Cu", "Cu", "Cu", "Cu", "Cu", "Cu", "Cu", "Cu", "Cu", "Cu", "Cu", "Cu", "Cu", "Cu", "Cu", "Cu", "Cu", "Cu", "Cu", "Cu", "Cu", "Cu", "Cu", "Cu", "Cu", "Cu", "Cu", "Cu", "Cu", "Cu", "Cu", "Cu", "Cu", "Cu", "Cu", "Cu", "Cu", "Cu", "Cu", "Cu", "Cu", "Cu", "Cu", "Cu", "Cu", "Cu", "Cu", "Cu", "Cu", "Cu", "Cu", "Cu", "Cu", "Cu", "Cu", "Cu", "Cu", "Cu", "Cu", "Cu", "Cu", "Cu", "Cu", "Cu", "Cu", "Cu", "Cu", "Cu", "Cu", "Cu", "Cu", "Cu", "Cu", "Cu", "Cu", "Cu", "Cu", "Cu"], "cell": [[7.1536, 0.0, 0.0], [0.0, 7.997968, 0.0], [1.758593, 0.866447, 18.300013]], "positions": [[3.562939, 0.94351, 14.136372], [5.345896, 2.512504, 15.267033], [3.558247, 4.099284, 15.811182], [3.557075, 1.659672, 16.693875], [5.344671, 3.305756, 17.542357], [7.162473, 0.019972, 0.011272], [1.796867, 1.599619, 0.7802], [3.584463, 3.245703, 1.628682], [3.583291, 0.806091, 2.511375], [1.795642, 2.392871, 3.055524], [1.790199, 7.960849, 4.186185], [5.35631, 2.478692, 12.999108], [3.5673, 4.066663, 12.468196], [3.568505, 1.630725, 11.571535], [5.35801, 3.269943, 10.727348], [1.781552, 0.850951, 9.980081], [3.570769, 2.452687, 9.161279], [5.359986, 4.054424, 8.342476], [1.783528, 1.635432, 7.595209], [3.573033, 3.27465, 6.751022], [3.574239, 0.838712, 5.854361], [1.785228, 2.426683, 5.32345], [5.351339, 4.942494, 14.136372], [7.134296, 6.511488, 15.267033], [5.346647, 8.098268, 15.811182], [5.345475, 5.658656, 16.693875], [7.133071, 7.30474, 17.542357], [1.797273, 4.018956, 0.011272], [3.585267, 5.598603, 0.7802], [5.372863, 7.244687, 1.628682], [5.371691, 4.805075, 2.511375], [3.584042, 6.391855, 3.055524], [3.578599, 3.961865, 4.186185], [7.14471, 6.477676, 12.999108], [5.3557, 8.065647, 12.468196], [5.356905, 5.629709, 11.571535], [7.14641, 7.268927, 10.727348], [3.569952, 4.849935, 9.980081], [5.359169, 6.451672, 9.161279], [7.148386, 8.053408, 8.342476], [3.571928, 5.634416, 7.595209], [5.361433, 7.273634, 6.751022], [5.362639, 4.837696, 5.854361], [3.573628, 6.425667, 5.32345], [7.139739, 0.94351, 14.136372], [1.769096, 2.512504, 15.267033], [7.135047, 4.099284, 15.811182], [7.133875, 1.659672, 16.693875], [1.767871, 3.305756, 17.542357], [3.585673, 0.019972, 0.011272], [5.373667, 1.599619, 0.7802], [7.161263, 3.245703, 1.628682], [7.160091, 0.806091, 2.511375], [5.372442, 2.392871, 3.055524], [5.366999, 7.960849, 4.186185], [1.77951, 2.478692, 12.999108], [7.1441, 4.066663, 12.468196], [7.145305, 1.630725, 11.571535], [1.78121, 3.269943, 10.727348], [5.358352, 0.850951, 9.980081], [7.147569, 2.452687, 9.161279], [1.783186, 4.054424, 8.342476], [5.360328, 1.635432, 7.595209], [7.149833, 3.27465, 6.751022], [7.151039, 0.838712, 5.854361], [5.362028, 2.426683, 5.32345], [1.774539, 4.942494, 14.136372], [3.557496, 6.511488, 15.267033], [1.769847, 8.098268, 15.811182], [1.768675, 5.658656, 16.693875], [3.556271, 7.30474, 17.542357], [5.374073, 4.018956, 0.011272], [7.162067, 5.598603, 0.7802], [1.796063, 7.244687, 1.628682], [1.794891, 4.805075, 2.511375], [7.160842, 6.391855, 3.055524], [7.155399, 3.961865, 4.186185], [3.56791, 6.477676, 12.999108], [1.7789, 8.065647, 12.468196], [1.780105, 5.629709, 11.571535], [3.56961, 7.268927, 10.727348], [7.146752, 4.849935, 9.980081], [1.782369, 6.451672, 9.161279], [3.571586, 8.053408, 8.342476], [7.148728, 5.634416, 7.595209], [1.784633, 7.273634, 6.751022], [1.785839, 4.837696, 5.854361], [7.150428, 6.425667, 5.32345]]}}, {"cell": "Σ5(210) tilt boundary with one Sn", "site": "in place of one Cu, 0.0 Å from site 3, 12 neighbours at 2.69–2.75 Å and the next at 3.55", "energy_from_the_grain_eV": -1.007, "k_mesh": [5, 4, 2], "energy_eV": -582949.0732765924, "stress_GPa": [[0.6105, 0.0019, -0.0743], [0.0019, 0.9583, 0.0214], [-0.0743, 0.0214, -1.3849]], "total_site_moment_bohr_magnetons": 0.0, "start_made_by": "relaxation in the learned potential PET-OMat", "start_angstrom": {"symbols": ["Cu", "Cu", "Cu", "Cu", "Cu", "Cu", "Cu", "Cu", "Cu", "Cu", "Cu", "Cu", "Cu", "Cu", "Cu", "Cu", "Cu", "Cu", "Cu", "Cu", "Cu", "Cu", "Cu", "Cu", "Cu", "Cu", "Cu", "Cu", "Cu", "Cu", "Cu", "Cu", "Cu", "Cu", "Cu", "Cu", "Cu", "Cu", "Cu", "Cu", "Cu", "Cu", "Cu", "Cu", "Cu", "Cu", "Cu", "Cu", "Cu", "Cu", "Cu", "Cu", "Cu", "Cu", "Cu", "Cu", "Cu", "Cu", "Cu", "Cu", "Cu", "Cu", "Cu", "Cu", "Cu", "Cu", "Cu", "Cu", "Cu", "Cu", "Cu", "Cu", "Cu", "Cu", "Cu", "Cu", "Sn", "Cu", "Cu", "Cu", "Cu", "Cu", "Cu", "Cu", "Cu", "Cu", "Cu", "Cu"], "cell": [[7.1536, 0.0, 0.0], [0.0, 7.997968, 0.0], [1.758593, 0.866447, 18.300013]], "positions": [[3.562535, 0.937838, 14.140526], [5.346493, 2.499626, 15.261482], [3.55931, 4.091005, 15.777443], [3.555085, 1.657692, 16.67862], [5.344877, 3.306384, 17.508909], [7.162532, 0.031002, -0.000803], [1.800737, 1.60618, 0.753622], [3.583813, 3.244457, 1.565233], [3.582532, 0.790992, 2.47098], [1.858425, 2.381818, 3.040898], [1.801546, 7.980499, 4.190627], [5.355663, 2.470329, 13.007563], [3.567001, 4.059097, 12.490717], [3.568303, 1.620132, 11.597029], [5.358132, 3.267781, 10.758593], [1.780145, 0.84865, 10.013816], [3.57052, 2.449069, 9.211114], [5.359582, 4.057023, 8.401411], [1.787372, 1.637873, 7.637552], [3.572946, 3.267263, 6.826866], [3.574195, 0.816585, 5.906124], [1.848032, 2.406414, 5.353085], [5.351642, 4.944362, 14.133574], [7.135655, 6.509515, 15.26286], [5.346653, 8.091277, 15.798576], [5.345777, 5.658527, 16.671117], [7.137103, 7.312913, 17.527914], [1.79739, 4.021407, -0.042862], [3.585087, 5.620598, 0.745088], [5.370811, 7.265703, 1.607644], [5.327212, 4.827051, 2.394769], [3.584002, 6.404668, 3.052532], [3.578383, 4.010284, 4.190877], [7.143959, 6.471523, 13.002808], [5.355564, 8.056532, 12.490351], [5.357173, 5.62579, 11.586033], [7.146208, 7.26796, 10.743462], [3.569876, 4.851467, 10.012523], [5.36112, 6.458346, 9.186567], [7.148327, 8.062358, 8.366921], [3.571986, 5.65484, 7.637059], [5.360473, 7.288988, 6.779989], [5.317743, 4.854308, 5.977656], [3.573334, 6.432293, 5.332024], [7.141057, 0.938224, 14.140504], [1.769274, 2.502718, 15.260795], [7.134713, 4.091416, 15.777302], [7.136155, 1.657333, 16.678397], [1.76789, 3.304407, 17.512009], [3.585775, 0.029367, -0.018268], [5.369751, 1.606063, 0.753461], [7.161724, 3.223898, 1.559271], [7.160367, 0.831425, 2.49874], [5.308425, 2.380523, 3.040063], [5.356047, 7.980261, 4.190698], [1.779768, 2.469674, 13.00691], [7.144224, 4.058908, 12.492312], [7.145083, 1.621664, 11.596579], [1.780354, 3.267871, 10.75805], [5.359544, 0.848658, 10.013771], [7.147232, 2.447797, 9.206829], [1.783265, 4.057517, 8.401174], [5.356226, 1.637765, 7.637165], [7.149551, 3.246676, 6.833652], [7.15112, 0.854916, 5.879889], [5.299882, 2.406837, 5.352752], [1.774889, 4.943614, 14.132537], [3.556349, 6.508843, 15.263431], [1.770139, 8.092636, 15.803359], [1.768524, 5.655698, 16.67176], [3.55259, 7.313199, 17.52781], [5.374079, 4.021152, -0.042662], [7.162174, 5.609286, 0.755249], [1.797747, 7.265273, 1.607476], [1.839404, 4.827021, 2.396395], [7.160663, 6.448608, 3.037452], [7.154499, 3.979158, 4.189525], [3.56807, 6.470164, 13.003701], [1.778677, 8.055837, 12.490373], [1.779562, 5.62573, 11.586366], [3.56944, 7.267004, 10.746546], [7.146586, 4.850202, 10.012327], [1.780144, 6.45834, 9.186491], [3.571562, 8.061645, 8.380455], [7.148326, 5.64436, 7.629247], [1.785391, 7.289301, 6.779835], [1.829942, 4.853923, 5.977464], [7.150759, 6.470351, 5.345635]]}, "relaxed_by_dft_angstrom": {"symbols": ["Cu", "Cu", "Cu", "Cu", "Cu", "Cu", "Cu", "Cu", "Cu", "Cu", "Cu", "Cu", "Cu", "Cu", "Cu", "Cu", "Cu", "Cu", "Cu", "Cu", "Cu", "Cu", "Cu", "Cu", "Cu", "Cu", "Cu", "Cu", "Cu", "Cu", "Cu", "Cu", "Cu", "Cu", "Cu", "Cu", "Cu", "Cu", "Cu", "Cu", "Cu", "Cu", "Cu", "Cu", "Cu", "Cu", "Cu", "Cu", "Cu", "Cu", "Cu", "Cu", "Cu", "Cu", "Cu", "Cu", "Cu", "Cu", "Cu", "Cu", "Cu", "Cu", "Cu", "Cu", "Cu", "Cu", "Cu", "Cu", "Cu", "Cu", "Cu", "Cu", "Cu", "Cu", "Cu", "Cu", "Sn", "Cu", "Cu", "Cu", "Cu", "Cu", "Cu", "Cu", "Cu", "Cu", "Cu", "Cu"], "cell": [[7.1536, 0.0, 0.0], [0.0, 7.997968, 0.0], [1.758593, 0.866447, 18.300013]], "positions": [[3.56131, 0.925369, 14.140765], [5.346595, 2.493771, 15.259058], [3.559287, 4.086631, 15.787183], [3.554608, 1.657006, 16.67572], [5.344935, 3.304907, 17.507311], [7.1621, 0.033882, -0.001355], [1.800053, 1.611229, 0.75296], [3.583631, 3.249985, 1.562678], [3.582936, 0.797867, 2.4601], [1.861833, 2.387031, 3.041773], [1.800226, 7.986386, 4.190979], [5.354393, 2.462645, 13.00935], [3.566809, 4.05174, 12.480516], [3.568939, 1.616603, 11.597152], [5.357823, 3.264337, 10.758848], [1.779519, 0.849182, 10.014519], [3.570903, 2.450661, 9.210504], [5.361268, 4.060562, 8.403156], [1.787976, 1.644135, 7.637269], [3.573797, 3.27352, 6.827454], [3.574474, 0.821131, 5.914019], [1.851657, 2.409905, 5.352577], [5.35205, 4.931028, 14.131848], [7.136439, 6.503661, 15.261037], [5.347255, 8.08704, 15.814494], [5.345704, 5.658168, 16.668328], [7.138066, 7.311129, 17.529948], [1.796322, 4.023094, -0.045395], [3.585301, 5.625396, 0.74581], [5.3729, 7.270391, 1.611282], [5.327461, 4.832917, 2.386013], [3.583597, 6.411134, 3.054309], [3.578215, 4.017524, 4.191899], [7.143913, 6.464184, 13.003854], [5.355951, 8.04909, 12.476247], [5.357079, 5.622154, 11.587596], [7.146056, 7.265038, 10.741564], [3.569333, 4.851286, 10.014996], [5.361518, 6.459787, 9.185033], [7.148715, 8.066105, 8.364898], [3.571633, 5.659647, 7.63795], [5.362094, 7.293681, 6.77639], [5.320161, 4.85817, 5.988534], [3.573605, 6.433517, 5.332257], [7.141044, 0.926166, 14.140331], [1.768646, 2.49848, 15.256977], [7.13469, 4.086564, 15.791674], [7.136416, 1.656355, 16.676629], [1.767871, 3.30284, 17.509313], [3.585733, 0.032691, -0.017673], [5.369364, 1.611592, 0.752814], [7.160689, 3.224625, 1.556352], [7.159414, 0.837233, 2.487645], [5.304059, 2.387247, 3.0414], [5.356728, 7.986354, 4.191754], [1.781209, 2.461246, 13.007809], [7.144345, 4.050325, 12.482023], [7.144652, 1.619761, 11.599649], [1.781449, 3.264377, 10.758327], [5.360396, 0.849408, 10.013116], [7.147772, 2.44909, 9.208083], [1.782231, 4.059636, 8.402134], [5.356457, 1.644241, 7.636707], [7.149986, 3.247641, 6.835541], [7.151092, 0.858779, 5.889207], [5.297073, 2.410261, 5.351887], [1.773694, 4.930153, 14.132619], [3.555574, 6.504386, 15.261042], [1.769793, 8.088547, 15.81778], [1.768715, 5.65533, 16.670478], [3.551751, 7.311584, 17.530029], [5.374685, 4.023556, -0.043201], [7.161363, 5.61212, 0.755918], [1.795649, 7.270618, 1.611198], [1.83863, 4.832513, 2.383952], [7.160843, 6.450378, 3.042079], [7.156352, 3.974814, 4.19021], [3.568386, 6.462425, 13.004078], [1.778492, 8.047587, 12.477751], [1.779712, 5.623047, 11.588983], [3.569453, 7.264085, 10.743609], [7.147383, 4.850604, 10.015875], [1.779506, 6.459644, 9.18535], [3.571189, 8.065857, 8.378517], [7.148976, 5.648093, 7.632227], [1.783987, 7.293777, 6.77595], [1.828308, 4.858472, 5.98932], [7.150003, 6.468555, 5.344822]]}}, {"cell": "Σ5(210) tilt boundary with one Sn", "site": "in place of one Cu, 0.4 Å from site 2, 12 neighbours at 2.55–3.05 Å and the next at 3.30", "energy_from_the_grain_eV": -0.645, "k_mesh": [5, 4, 2], "energy_eV": -582948.7373212812, "stress_GPa": [[0.5272, 0.0012, -0.0763], [0.0012, 0.6713, 0.2748], [-0.0763, 0.2748, -0.9217]], "total_site_moment_bohr_magnetons": 0.0, "start_made_by": "relaxation in the learned potential PET-OMat", "start_angstrom": {"symbols": ["Cu", "Cu", "Cu", "Cu", "Cu", "Cu", "Cu", "Cu", "Cu", "Cu", "Cu", "Cu", "Cu", "Cu", "Cu", "Cu", "Cu", "Cu", "Cu", "Cu", "Cu", "Cu", "Cu", "Cu", "Cu", "Cu", "Cu", "Cu", "Cu", "Cu", "Cu", "Cu", "Cu", "Cu", "Cu", "Cu", "Cu", "Cu", "Cu", "Cu", "Cu", "Cu", "Cu", "Cu", "Cu", "Cu", "Cu", "Cu", "Cu", "Cu", "Cu", "Cu", "Sn", "Cu", "Cu", "Cu", "Cu", "Cu", "Cu", "Cu", "Cu", "Cu", "Cu", "Cu", "Cu", "Cu", "Cu", "Cu", "Cu", "Cu", "Cu", "Cu", "Cu", "Cu", "Cu", "Cu", "Cu", "Cu", "Cu", "Cu", "Cu", "Cu", "Cu", "Cu", "Cu", "Cu", "Cu", "Cu"], "cell": [[7.1536, 0.0, 0.0], [0.0, 7.997968, 0.0], [1.758593, 0.866447, 18.300013]], "positions": [[3.564755, 0.960871, 14.131856], [5.347083, 2.572201, 15.241367], [3.560627, 4.164651, 15.787481], [3.556218, 1.735863, 16.676614], [5.346039, 3.381894, 17.494684], [7.163116, 0.10229, -0.016353], [1.81171, 1.689011, 0.76025], [3.584564, 3.36531, 1.510442], [3.58432, 0.833916, 2.476779], [1.964374, 2.563162, 3.047815], [1.918344, 7.873063, 4.291505], [5.354971, 2.426167, 12.984982], [3.566562, 4.013501, 12.493501], [3.565876, 1.577979, 11.572557], [5.356799, 3.216071, 10.730521], [1.779929, 0.795368, 9.996593], [3.56943, 2.396877, 9.166373], [5.361134, 3.994618, 8.359419], [1.779368, 1.579372, 7.610152], [3.571539, 3.222698, 6.756389], [3.572882, 0.781416, 5.957165], [1.786145, 2.355574, 5.319212], [5.352516, 4.958386, 14.130525], [7.129597, 6.579913, 15.248042], [5.346942, 8.166873, 15.801463], [5.346513, 5.73226, 16.673616], [7.137885, 7.387068, 17.512251], [1.785566, 4.104081, -0.033102], [3.585893, 5.702965, 0.741571], [5.373601, 7.292851, 1.599283], [5.347315, 4.892219, 2.461205], [3.583363, 6.431625, 3.060907], [3.578996, 4.042401, 4.22784], [7.144017, 6.426602, 12.992044], [5.354926, 8.013766, 12.488561], [5.356383, 5.572636, 11.581154], [7.145844, 7.216389, 10.738526], [3.569147, 4.789382, 10.004097], [5.35931, 6.388607, 9.188369], [7.147571, 7.995179, 8.36954], [3.570955, 5.566535, 7.630354], [5.359806, 7.197492, 6.801272], [5.378874, 4.771803, 5.890563], [3.574571, 6.339727, 5.361986], [7.139259, 0.961595, 14.133174], [1.769979, 2.579491, 15.25292], [7.134926, 4.165095, 15.788901], [7.136452, 1.734964, 16.676051], [1.768858, 3.385738, 17.52586], [3.587039, 0.104395, -0.014704], [5.361136, 1.689016, 0.761046], [7.16211, 3.353963, 1.631492], [7.157942, 0.949042, 2.86629], [5.202533, 2.566477, 3.048666], [5.238058, 7.875138, 4.293575], [1.778981, 2.428032, 12.993417], [7.143845, 4.013045, 12.491959], [7.146485, 1.577571, 11.575427], [1.780821, 3.215615, 10.73366], [5.358581, 0.795905, 9.997749], [7.147391, 2.395811, 9.172654], [1.780591, 3.994603, 8.360046], [5.363285, 1.579979, 7.611517], [7.149314, 3.208351, 6.759888], [7.150657, 0.76637, 5.908199], [5.358709, 2.35506, 5.321104], [1.773991, 4.959351, 14.130805], [3.563898, 6.578574, 15.249053], [1.771323, 8.164632, 15.790578], [1.769231, 5.731573, 16.656759], [3.553542, 7.387758, 17.512206], [5.387479, 4.104113, -0.032098], [7.163573, 5.676104, 0.741754], [1.79691, 7.293984, 1.598762], [1.821048, 4.890586, 2.46092], [7.162754, 6.349043, 3.062739], [7.155667, 3.980477, 4.185218], [3.56656, 6.425956, 12.993541], [1.778477, 8.014727, 12.491936], [1.779009, 5.572722, 11.581142], [3.56857, 7.215102, 10.741867], [7.145974, 4.790353, 10.001787], [1.780728, 6.388607, 9.188221], [3.570784, 7.992949, 8.382442], [7.148204, 5.5715, 7.622247], [1.784574, 7.196824, 6.799764], [1.768892, 4.77284, 5.888998], [7.148693, 6.369998, 5.344798]]}, "relaxed_by_dft_angstrom": {"symbols": ["Cu", "Cu", "Cu", "Cu", "Cu", "Cu", "Cu", "Cu", "Cu", "Cu", "Cu", "Cu", "Cu", "Cu", "Cu", "Cu", "Cu", "Cu", "Cu", "Cu", "Cu", "Cu", "Cu", "Cu", "Cu", "Cu", "Cu", "Cu", "Cu", "Cu", "Cu", "Cu", "Cu", "Cu", "Cu", "Cu", "Cu", "Cu", "Cu", "Cu", "Cu", "Cu", "Cu", "Cu", "Cu", "Cu", "Cu", "Cu", "Cu", "Cu", "Cu", "Cu", "Sn", "Cu", "Cu", "Cu", "Cu", "Cu", "Cu", "Cu", "Cu", "Cu", "Cu", "Cu", "Cu", "Cu", "Cu", "Cu", "Cu", "Cu", "Cu", "Cu", "Cu", "Cu", "Cu", "Cu", "Cu", "Cu", "Cu", "Cu", "Cu", "Cu", "Cu", "Cu", "Cu", "Cu", "Cu", "Cu"], "cell": [[7.1536, 0.0, 0.0], [0.0, 7.997968, 0.0], [1.758593, 0.866447, 18.300013]], "positions": [[3.564965, 0.950905, 14.134476], [5.347203, 2.562489, 15.242253], [3.560449, 4.157742, 15.804017], [3.55439, 1.73331, 16.677018], [5.346479, 3.378936, 17.499203], [7.162841, 0.104413, -0.014054], [1.807715, 1.692575, 0.762363], [3.584107, 3.370031, 1.509189], [3.583783, 0.837759, 2.461285], [1.973468, 2.571815, 3.053101], [1.923003, 7.878322, 4.291543], [5.355285, 2.424753, 12.987953], [3.566879, 4.008672, 12.477383], [3.566491, 1.57604, 11.574343], [5.356503, 3.212314, 10.728014], [1.779825, 0.793956, 9.997409], [3.569273, 2.396603, 9.164295], [5.361792, 3.996256, 8.356737], [1.778523, 1.581602, 7.6082], [3.57177, 3.227286, 6.752051], [3.57373, 0.788754, 5.958707], [1.782635, 2.357339, 5.319426], [5.352277, 4.947422, 14.131202], [7.128801, 6.569637, 15.248899], [5.348053, 8.159786, 15.814691], [5.34629, 5.730953, 16.674317], [7.139626, 7.386292, 17.513485], [1.783105, 4.10713, -0.030942], [3.585211, 5.708219, 0.741462], [5.374026, 7.295493, 1.600301], [5.348959, 4.898451, 2.449988], [3.582879, 6.433723, 3.060862], [3.57869, 4.049516, 4.230576], [7.144081, 6.425231, 12.995763], [5.35484, 8.010987, 12.477876], [5.356897, 5.571266, 11.582635], [7.146296, 7.21314, 10.73777], [3.568898, 4.790243, 10.003062], [5.359224, 6.390177, 9.186502], [7.148041, 7.997104, 8.364704], [3.570965, 5.571651, 7.629031], [5.36057, 7.201123, 6.795966], [5.380579, 4.775628, 5.896961], [3.57473, 6.341903, 5.359298], [7.138432, 0.950104, 14.134622], [1.769487, 2.571439, 15.251524], [7.134981, 4.157638, 15.804104], [7.138094, 1.733146, 16.6783], [1.768485, 3.384637, 17.5258], [3.58621, 0.10839, -0.013732], [5.363287, 1.692823, 0.763782], [7.16157, 3.357846, 1.63372], [7.158264, 0.959818, 2.861592], [5.193433, 2.574595, 3.053169], [5.232943, 7.880324, 4.292948], [1.779523, 2.424644, 12.995203], [7.144147, 4.009491, 12.475249], [7.146328, 1.575112, 11.57893], [1.781856, 3.212733, 10.731977], [5.359049, 0.79488, 9.997365], [7.148042, 2.395787, 9.17327], [1.780004, 3.996058, 8.35733], [5.364482, 1.582446, 7.6091], [7.149899, 3.210877, 6.76148], [7.150303, 0.765558, 5.903472], [5.36311, 2.358219, 5.320578], [1.774499, 4.947335, 14.133629], [3.564417, 6.571608, 15.249589], [1.770126, 8.158269, 15.802475], [1.769368, 5.731365, 16.655964], [3.551019, 7.387105, 17.514124], [5.389163, 4.107161, -0.030041], [7.162228, 5.678949, 0.744918], [1.794784, 7.295885, 1.600169], [1.818045, 4.897024, 2.449355], [7.161619, 6.352212, 3.067627], [7.154511, 3.981807, 4.184676], [3.567712, 6.422256, 12.997041], [1.779296, 8.010245, 12.481035], [1.779156, 5.571301, 11.585421], [3.569022, 7.212912, 10.741581], [7.146858, 4.790513, 10.000059], [1.781774, 6.389819, 9.187237], [3.571197, 7.995453, 8.379727], [7.14914, 5.576818, 7.623298], [1.785221, 7.200509, 6.795112], [1.76749, 4.775853, 5.89555], [7.149488, 6.365758, 5.344048]]}}, {"cell": "Σ5(210) tilt boundary with one Sn", "site": "in place of one Cu, 0.2 Å from site 1, with like sites only 2.27 Å apart, 10 neighbours at 2.38–2.79 Å and the next at 3.47", "energy_from_the_grain_eV": -0.534, "k_mesh": [5, 4, 2], "energy_eV": -582948.5929291729, "stress_GPa": [[0.397, -0.0044, -0.08], [-0.0044, 0.5871, -0.097], [-0.08, -0.097, -1.508]], "total_site_moment_bohr_magnetons": 0.0, "start_made_by": "relaxation in the learned potential PET-OMat", "start_angstrom": {"symbols": ["Cu", "Cu", "Cu", "Cu", "Cu", "Cu", "Cu", "Cu", "Cu", "Cu", "Cu", "Cu", "Cu", "Cu", "Cu", "Cu", "Cu", "Cu", "Cu", "Cu", "Cu", "Cu", "Cu", "Sn", "Cu", "Cu", "Cu", "Cu", "Cu", "Cu", "Cu", "Cu", "Cu", "Cu", "Cu", "Cu", "Cu", "Cu", "Cu", "Cu", "Cu", "Cu", "Cu", "Cu", "Cu", "Cu", "Cu", "Cu", "Cu", "Cu", "Cu", "Cu", "Cu", "Cu", "Cu", "Cu", "Cu", "Cu", "Cu", "Cu", "Cu", "Cu", "Cu", "Cu", "Cu", "Cu", "Cu", "Cu", "Cu", "Cu", "Cu", "Cu", "Cu", "Cu", "Cu", "Cu", "Cu", "Cu", "Cu", "Cu", "Cu", "Cu", "Cu", "Cu", "Cu", "Cu", "Cu", "Cu"], "cell": [[7.1536, 0.0, 0.0], [0.0, 7.997968, 0.0], [1.758593, 0.866447, 18.300013]], "positions": [[3.563662, 0.927637, 14.129479], [5.306934, 2.581075, 15.271164], [3.558387, 4.166301, 15.873047], [3.556688, 1.768545, 16.776197], [5.351027, 3.356381, 17.576062], [7.164747, 0.086178, 0.082565], [1.796067, 1.658539, 0.832903], [3.587159, 3.300592, 1.659138], [3.580747, 0.868298, 2.572132], [1.794891, 2.459737, 3.078992], [1.792234, 7.971035, 4.209223], [5.318164, 2.42177, 12.989043], [3.566949, 4.009394, 12.399313], [3.568436, 1.552606, 11.550636], [5.355208, 3.201667, 10.707542], [1.784232, 0.79991, 9.960187], [3.570814, 2.399361, 9.147581], [5.367958, 4.010157, 8.333107], [1.78474, 1.599822, 7.589923], [3.573511, 3.243997, 6.754011], [3.574463, 0.814889, 5.857374], [1.788524, 2.403136, 5.334354], [5.27477, 4.86229, 14.080109], [7.133141, 6.645157, 15.145682], [5.252435, 8.224324, 15.922107], [5.314386, 5.703017, 16.754268], [7.132948, 7.380556, 17.621539], [1.79672, 4.064873, 0.068854], [3.581708, 5.650513, 0.822827], [5.373567, 7.307682, 1.67802], [5.371662, 4.8632, 2.556383], [3.582669, 6.449, 3.074743], [3.580966, 3.974775, 4.205823], [7.145556, 6.316812, 12.787777], [5.379498, 8.006845, 12.452736], [5.310798, 5.560961, 11.501033], [7.146949, 7.23667, 10.642128], [3.57021, 4.784979, 9.923224], [5.353914, 6.408448, 9.127587], [7.148358, 8.021728, 8.303801], [3.571987, 5.594824, 7.578052], [5.359152, 7.2462, 6.741586], [5.363913, 4.811961, 5.861744], [3.57399, 6.399379, 5.328682], [7.141313, 1.142988, 14.144088], [1.808715, 2.583087, 15.270886], [7.134436, 4.103171, 15.841495], [7.133948, 1.728789, 16.722759], [1.761204, 3.356492, 17.57558], [3.582611, 0.086164, 0.083916], [5.373807, 1.651279, 0.814137], [7.157814, 3.300239, 1.658717], [7.16161, 0.867639, 2.574402], [5.37199, 2.451245, 3.072154], [5.365463, 7.969707, 4.207843], [1.816395, 2.421985, 12.989035], [7.144215, 3.943276, 12.445509], [7.145495, 1.571343, 11.558378], [1.784002, 3.202134, 10.707289], [5.356258, 0.799948, 9.95956], [7.14764, 2.403739, 9.152214], [1.775553, 4.010048, 8.331999], [5.359555, 1.600803, 7.588602], [7.149138, 3.241434, 6.747774], [7.150953, 0.81791, 5.84632], [5.358562, 2.403113, 5.330185], [1.852289, 4.86487, 14.078433], [3.556808, 6.559403, 15.268148], [1.862432, 8.224747, 15.919101], [1.798778, 5.703371, 16.75445], [3.555492, 7.359897, 17.593855], [5.374121, 4.070797, 0.05393], [7.164638, 5.651264, 0.825164], [1.794222, 7.30383, 1.672805], [1.794098, 4.863694, 2.559742], [7.160804, 6.448287, 3.080992], [7.153523, 3.972873, 4.205564], [3.568307, 6.43948, 12.982335], [1.756538, 8.006704, 12.45403], [1.826876, 5.562255, 11.500062], [3.570193, 7.216092, 10.701574], [7.146789, 4.799581, 9.980107], [1.78839, 6.40873, 9.127333], [3.571879, 8.013383, 8.326192], [7.149104, 5.595837, 7.595151], [1.786743, 7.245792, 6.741173], [1.784745, 4.811809, 5.858834], [7.149947, 6.399211, 5.337215]]}, "relaxed_by_dft_angstrom": {"symbols": ["Cu", "Cu", "Cu", "Cu", "Cu", "Cu", "Cu", "Cu", "Cu", "Cu", "Cu", "Cu", "Cu", "Cu", "Cu", "Cu", "Cu", "Cu", "Cu", "Cu", "Cu", "Cu", "Cu", "Sn", "Cu", "Cu", "Cu", "Cu", "Cu", "Cu", "Cu", "Cu", "Cu", "Cu", "Cu", "Cu", "Cu", "Cu", "Cu", "Cu", "Cu", "Cu", "Cu", "Cu", "Cu", "Cu", "Cu", "Cu", "Cu", "Cu", "Cu", "Cu", "Cu", "Cu", "Cu", "Cu", "Cu", "Cu", "Cu", "Cu", "Cu", "Cu", "Cu", "Cu", "Cu", "Cu", "Cu", "Cu", "Cu", "Cu", "Cu", "Cu", "Cu", "Cu", "Cu", "Cu", "Cu", "Cu", "Cu", "Cu", "Cu", "Cu", "Cu", "Cu", "Cu", "Cu", "Cu", "Cu"], "cell": [[7.1536, 0.0, 0.0], [0.0, 7.997968, 0.0], [1.758593, 0.866447, 18.300013]], "positions": [[3.564165, 0.929844, 14.135036], [5.315319, 2.574167, 15.271947], [3.55891, 4.158945, 15.875182], [3.556668, 1.764028, 16.770917], [5.348546, 3.352647, 17.57499], [7.164992, 0.083536, 0.085275], [1.796092, 1.657989, 0.831462], [3.587706, 3.301535, 1.659248], [3.581434, 0.874043, 2.560515], [1.794088, 2.464948, 3.079294], [1.791174, 7.980774, 4.209017], [5.325393, 2.423063, 12.99402], [3.567208, 4.007532, 12.401346], [3.568744, 1.553706, 11.559101], [5.353116, 3.197357, 10.709083], [1.783918, 0.796259, 9.962345], [3.570917, 2.397248, 9.149636], [5.369426, 4.009053, 8.331423], [1.784132, 1.60321, 7.591681], [3.573284, 3.246763, 6.752825], [3.574763, 0.820074, 5.866557], [1.789953, 2.408687, 5.331623], [5.27755, 4.854754, 14.083682], [7.133356, 6.634108, 15.141667], [5.255549, 8.217357, 15.937148], [5.312651, 5.702088, 16.755228], [7.133792, 7.376402, 17.622255], [1.796353, 4.061451, 0.066907], [3.581479, 5.652773, 0.823162], [5.373251, 7.308803, 1.678567], [5.371645, 4.868232, 2.537831], [3.583541, 6.452802, 3.078441], [3.582808, 3.988274, 4.205169], [7.145556, 6.318689, 12.780228], [5.374123, 8.004671, 12.444133], [5.309087, 5.558397, 11.497465], [7.146315, 7.23188, 10.636382], [3.570654, 4.780483, 9.920269], [5.351596, 6.409245, 9.125055], [7.148123, 8.020869, 8.300555], [3.571604, 5.598275, 7.578422], [5.359198, 7.249629, 6.737183], [5.364267, 4.818759, 5.874843], [3.574171, 6.40533, 5.327786], [7.141093, 1.128282, 14.145305], [1.80063, 2.576935, 15.272045], [7.134288, 4.096598, 15.871637], [7.13437, 1.723201, 16.725179], [1.763922, 3.352691, 17.575479], [3.582414, 0.083679, 0.086467], [5.373222, 1.654185, 0.813299], [7.156564, 3.301498, 1.658392], [7.16037, 0.874117, 2.561107], [5.371883, 2.457409, 3.074876], [5.365778, 7.982672, 4.206469], [1.809955, 2.422769, 12.994334], [7.144198, 3.94482, 12.418292], [7.145122, 1.564647, 11.561981], [1.786378, 3.196835, 10.708748], [5.356148, 0.796768, 9.962706], [7.147707, 2.402405, 9.15551], [1.774142, 4.009151, 8.330317], [5.360007, 1.604225, 7.591049], [7.150048, 3.243113, 6.744082], [7.150493, 0.823458, 5.85639], [5.357644, 2.408919, 5.329399], [1.848926, 4.857796, 14.082285], [3.558087, 6.55672, 15.26685], [1.860707, 8.218089, 15.931733], [1.801315, 5.700931, 16.752584], [3.555085, 7.3557, 17.596278], [5.374264, 4.070096, 0.054112], [7.164618, 5.652709, 0.823478], [1.79438, 7.305357, 1.677807], [1.793208, 4.868327, 2.545542], [7.159855, 6.453303, 3.082183], [7.151007, 3.986162, 4.205006], [3.567718, 6.432218, 12.983092], [1.761715, 8.004928, 12.443006], [1.828145, 5.55844, 11.496148], [3.570505, 7.212725, 10.704132], [7.146613, 4.797432, 9.976059], [1.790339, 6.40979, 9.125208], [3.571968, 8.014444, 8.324334], [7.149295, 5.599788, 7.594494], [1.787086, 7.249399, 6.737046], [1.784608, 4.818271, 5.867658], [7.149791, 6.403982, 5.334709]]}}, {"cell": "clean Σ9(221) tilt boundary", "dft_version": "0.2.0", "k_mesh": [4, 4, 2], "energy_eV": -636592.3994712739, "stress_GPa": [[0.9708, -0.0, -0.0], [-0.0, -0.3315, -0.0619], [-0.0, -0.0619, -0.0917]], "total_site_moment_bohr_magnetons": 0.0, "start_made_by": "relaxation in the learned potential PET-OMat", "start_angstrom": {"symbols": ["Cu", "Cu", "Cu", "Cu", "Cu", "Cu", "Cu", "Cu", "Cu", "Cu", "Cu", "Cu", "Cu", "Cu", "Cu", "Cu", "Cu", "Cu", "Cu", "Cu", "Cu", "Cu", "Cu", "Cu", "Cu", "Cu", "Cu", "Cu", "Cu", "Cu", "Cu", "Cu", "Cu", "Cu", "Cu", "Cu", "Cu", "Cu", "Cu", "Cu", "Cu", "Cu", "Cu", "Cu", "Cu", "Cu", "Cu", "Cu", "Cu", "Cu", "Cu", "Cu", "Cu", "Cu", "Cu", "Cu", "Cu", "Cu", "Cu", "Cu", "Cu", "Cu", "Cu", "Cu", "Cu", "Cu", "Cu", "Cu", "Cu", "Cu", "Cu", "Cu", "Cu", "Cu", "Cu", "Cu", "Cu", "Cu", "Cu", "Cu", "Cu", "Cu", "Cu", "Cu", "Cu", "Cu", "Cu", "Cu", "Cu", "Cu", "Cu", "Cu", "Cu", "Cu", "Cu", "Cu"], "cell": [[7.587539, -0.0, -0.0], [-0.0, 7.587539, -0.0], [-0.0, 2.402721, 19.598203]], "positions": [[5.68812, 9.375625, 15.15162], [6.95271, 3.921961, 15.783178], [5.68812, 6.052104, 16.300645], [6.95271, 8.132839, 16.919518], [5.68812, 2.650113, 17.546011], [6.95271, 4.77967, 18.116128], [5.68812, 6.873918, 18.711357], [6.95271, 8.972831, 19.317715], [0.629761, 1.107482, 0.306869], [1.894351, 3.206395, 0.913228], [0.629761, 5.300643, 1.508456], [1.894351, 7.430201, 2.078573], [0.629761, 1.947474, 2.705067], [1.894351, 4.02821, 3.323939], [0.629761, 6.158352, 3.841406], [1.894351, 0.704688, 4.472964], [6.95271, 7.332763, 14.467547], [6.95271, 3.095107, 13.490438], [5.68812, 5.159107, 13.942937], [0.629761, 6.926762, 12.363475], [6.95271, 8.973816, 11.868933], [0.629761, 3.618457, 11.425226], [6.95271, 5.651525, 10.679329], [0.629761, 7.741264, 10.023437], [6.95271, 2.33905, 9.601147], [0.629761, 4.428788, 8.945255], [6.95271, 6.461857, 8.199358], [0.629761, 1.106497, 7.755652], [6.95271, 3.153552, 7.26111], [1.894351, 4.921206, 5.681647], [0.629761, 6.985206, 6.134146], [0.629761, 2.74755, 5.157038], [0.629761, 9.375625, 15.15162], [1.894351, 3.921961, 15.783178], [0.629761, 6.052104, 16.300645], [1.894351, 8.132839, 16.919518], [0.629761, 2.650113, 17.546011], [1.894351, 4.77967, 18.116128], [0.629761, 6.873918, 18.711357], [1.894351, 8.972831, 19.317715], [3.15894, 1.107482, 0.306869], [4.42353, 3.206395, 0.913228], [3.15894, 5.300643, 1.508456], [4.42353, 7.430201, 2.078573], [3.15894, 1.947474, 2.705067], [4.42353, 4.02821, 3.323939], [3.15894, 6.158352, 3.841406], [4.42353, 0.704688, 4.472964], [1.894351, 7.332763, 14.467547], [1.894351, 3.095107, 13.490438], [0.629761, 5.159107, 13.942937], [3.15894, 6.926762, 12.363475], [1.894351, 8.973816, 11.868933], [3.15894, 3.618457, 11.425226], [1.894351, 5.651525, 10.679329], [3.15894, 7.741264, 10.023437], [1.894351, 2.33905, 9.601147], [3.15894, 4.428788, 8.945255], [1.894351, 6.461857, 8.199358], [3.15894, 1.106497, 7.755652], [1.894351, 3.153552, 7.26111], [4.42353, 4.921206, 5.681647], [3.15894, 6.985206, 6.134146], [3.15894, 2.74755, 5.157038], [3.15894, 9.375625, 15.15162], [4.42353, 3.921961, 15.783178], [3.15894, 6.052104, 16.300645], [4.42353, 8.132839, 16.919518], [3.15894, 2.650113, 17.546011], [4.42353, 4.77967, 18.116128], [3.15894, 6.873918, 18.711357], [4.42353, 8.972831, 19.317715], [5.68812, 1.107482, 0.306869], [6.95271, 3.206395, 0.913228], [5.68812, 5.300643, 1.508456], [6.95271, 7.430201, 2.078573], [5.68812, 1.947474, 2.705067], [6.95271, 4.02821, 3.323939], [5.68812, 6.158352, 3.841406], [6.95271, 0.704688, 4.472964], [4.42353, 7.332763, 14.467547], [4.42353, 3.095107, 13.490438], [3.15894, 5.159107, 13.942937], [5.68812, 6.926762, 12.363475], [4.42353, 8.973816, 11.868933], [5.68812, 3.618457, 11.425226], [4.42353, 5.651525, 10.679329], [5.68812, 7.741264, 10.023437], [4.42353, 2.33905, 9.601147], [5.68812, 4.428788, 8.945255], [4.42353, 6.461857, 8.199358], [5.68812, 1.106497, 7.755652], [4.42353, 3.153552, 7.26111], [6.95271, 4.921206, 5.681647], [5.68812, 6.985206, 6.134146], [5.68812, 2.74755, 5.157038]]}, "relaxed_by_dft_angstrom": {"symbols": ["Cu", "Cu", "Cu", "Cu", "Cu", "Cu", "Cu", "Cu", "Cu", "Cu", "Cu", "Cu", "Cu", "Cu", "Cu", "Cu", "Cu", "Cu", "Cu", "Cu", "Cu", "Cu", "Cu", "Cu", "Cu", "Cu", "Cu", "Cu", "Cu", "Cu", "Cu", "Cu", "Cu", "Cu", "Cu", "Cu", "Cu", "Cu", "Cu", "Cu", "Cu", "Cu", "Cu", "Cu", "Cu", "Cu", "Cu", "Cu", "Cu", "Cu", "Cu", "Cu", "Cu", "Cu", "Cu", "Cu", "Cu", "Cu", "Cu", "Cu", "Cu", "Cu", "Cu", "Cu", "Cu", "Cu", "Cu", "Cu", "Cu", "Cu", "Cu", "Cu", "Cu", "Cu", "Cu", "Cu", "Cu", "Cu", "Cu", "Cu", "Cu", "Cu", "Cu", "Cu", "Cu", "Cu", "Cu", "Cu", "Cu", "Cu", "Cu", "Cu", "Cu", "Cu", "Cu", "Cu"], "cell": [[7.587539, 0.0, 0.0], [0.0, 7.587539, 0.0], [0.0, 2.402721, 19.598203]], "positions": [[5.68812, 9.375625, 15.15162], [6.95271, 3.921961, 15.783178], [5.68812, 6.052104, 16.300645], [6.95271, 8.132839, 16.919518], [5.68812, 2.650113, 17.546011], [6.95271, 4.77967, 18.116128], [5.68812, 6.873918, 18.711357], [6.95271, 8.972831, 19.317715], [0.629761, 1.107482, 0.306869], [1.894351, 3.206395, 0.913228], [0.629761, 5.300643, 1.508456], [1.894351, 7.430201, 2.078573], [0.629761, 1.947474, 2.705067], [1.894351, 4.02821, 3.323939], [0.629761, 6.158352, 3.841406], [1.894351, 0.704688, 4.472964], [6.95271, 7.332763, 14.467547], [6.95271, 3.095107, 13.490438], [5.68812, 5.159107, 13.942937], [0.629761, 6.926762, 12.363475], [6.95271, 8.973816, 11.868933], [0.629761, 3.618457, 11.425226], [6.95271, 5.651525, 10.679329], [0.629761, 7.741264, 10.023437], [6.95271, 2.33905, 9.601147], [0.629761, 4.428788, 8.945255], [6.95271, 6.461857, 8.199358], [0.629761, 1.106497, 7.755652], [6.95271, 3.153552, 7.26111], [1.894351, 4.921206, 5.681647], [0.629761, 6.985206, 6.134146], [0.629761, 2.74755, 5.157038], [0.629761, 9.375625, 15.15162], [1.894351, 3.921961, 15.783178], [0.629761, 6.052104, 16.300645], [1.894351, 8.132839, 16.919518], [0.629761, 2.650113, 17.546011], [1.894351, 4.77967, 18.116128], [0.629761, 6.873918, 18.711357], [1.894351, 8.972831, 19.317715], [3.15894, 1.107482, 0.306869], [4.42353, 3.206395, 0.913228], [3.15894, 5.300643, 1.508456], [4.42353, 7.430201, 2.078573], [3.15894, 1.947474, 2.705067], [4.42353, 4.02821, 3.323939], [3.15894, 6.158352, 3.841406], [4.42353, 0.704688, 4.472964], [1.894351, 7.332763, 14.467547], [1.894351, 3.095107, 13.490438], [0.629761, 5.159107, 13.942937], [3.15894, 6.926762, 12.363475], [1.894351, 8.973816, 11.868933], [3.15894, 3.618457, 11.425226], [1.894351, 5.651525, 10.679329], [3.15894, 7.741264, 10.023437], [1.894351, 2.33905, 9.601147], [3.15894, 4.428788, 8.945255], [1.894351, 6.461857, 8.199358], [3.15894, 1.106497, 7.755652], [1.894351, 3.153552, 7.26111], [4.42353, 4.921206, 5.681647], [3.15894, 6.985206, 6.134146], [3.15894, 2.74755, 5.157038], [3.15894, 9.375625, 15.15162], [4.42353, 3.921961, 15.783178], [3.15894, 6.052104, 16.300645], [4.42353, 8.132839, 16.919518], [3.15894, 2.650113, 17.546011], [4.42353, 4.77967, 18.116128], [3.15894, 6.873918, 18.711357], [4.42353, 8.972831, 19.317715], [5.68812, 1.107482, 0.306869], [6.95271, 3.206395, 0.913228], [5.68812, 5.300643, 1.508456], [6.95271, 7.430201, 2.078573], [5.68812, 1.947474, 2.705067], [6.95271, 4.02821, 3.323939], [5.68812, 6.158352, 3.841406], [6.95271, 0.704688, 4.472964], [4.42353, 7.332763, 14.467547], [4.42353, 3.095107, 13.490438], [3.15894, 5.159107, 13.942937], [5.68812, 6.926762, 12.363475], [4.42353, 8.973816, 11.868933], [5.68812, 3.618457, 11.425226], [4.42353, 5.651525, 10.679329], [5.68812, 7.741264, 10.023437], [4.42353, 2.33905, 9.601147], [5.68812, 4.428788, 8.945255], [4.42353, 6.461857, 8.199358], [5.68812, 1.106497, 7.755652], [4.42353, 3.153552, 7.26111], [6.95271, 4.921206, 5.681647], [5.68812, 6.985206, 6.134146], [5.68812, 2.74755, 5.157038]]}}, {"cell": "Σ9(221) tilt boundary with one Sn", "site": "in place of one Cu, 0.2 Å from site 5, with like sites only 2.53 Å apart, 13 neighbours at 2.57–3.28 Å and the next at 3.70", "energy_from_the_grain_eV": -0.383, "k_mesh": [4, 4, 2], "energy_eV": -635999.6298583539, "stress_GPa": [[-0.3105, -0.0, -0.0], [-0.0, -1.4658, -0.2861], [-0.0, -0.2861, -1.7811]], "total_site_moment_bohr_magnetons": 0.0, "start_made_by": "relaxation in the learned potential PET-OMat", "start_angstrom": {"symbols": ["Cu", "Cu", "Cu", "Cu", "Cu", "Cu", "Cu", "Cu", "Cu", "Cu", "Cu", "Cu", "Cu", "Cu", "Cu", "Cu", "Cu", "Cu", "Cu", "Cu", "Cu", "Cu", "Cu", "Cu", "Cu", "Cu", "Cu", "Cu", "Cu", "Cu", "Cu", "Cu", "Cu", "Cu", "Cu", "Cu", "Cu", "Cu", "Cu", "Cu", "Cu", "Cu", "Cu", "Cu", "Cu", "Cu", "Cu", "Cu", "Cu", "Cu", "Cu", "Cu", "Cu", "Cu", "Cu", "Cu", "Cu", "Cu", "Cu", "Cu", "Cu", "Cu", "Cu", "Cu", "Cu", "Cu", "Cu", "Cu", "Cu", "Cu", "Cu", "Cu", "Cu", "Cu", "Cu", "Cu", "Cu", "Cu", "Cu", "Cu", "Cu", "Cu", "Cu", "Cu", "Cu", "Cu", "Cu", "Cu", "Cu", "Cu", "Cu", "Cu", "Cu", "Cu", "Cu", "Sn"], "cell": [[7.587539, 0.0, 0.0], [0.0, 7.587539, 0.0], [0.0, 2.402721, 19.598203]], "positions": [[5.689064, 9.362173, 15.148197], [6.954493, 3.915368, 15.775419], [5.689064, 6.029539, 16.297673], [6.953817, 8.113638, 16.91343], [5.689064, 2.631112, 17.524938], [6.954459, 4.756781, 18.101171], [5.689064, 6.846743, 18.69114], [6.95397, 8.942144, 19.288503], [0.631816, 1.0809, 0.285198], [1.895295, 3.182377, 0.89094], [0.635721, 5.267921, 1.485495], [1.895295, 7.398658, 2.052917], [0.637114, 1.925666, 2.668565], [1.895295, 3.993488, 3.317298], [0.6432, 6.120412, 3.821018], [1.895295, 0.680784, 4.422576], [6.95389, 7.314875, 14.50176], [6.955423, 3.093256, 13.509505], [5.689064, 5.15925, 13.922454], [0.631335, 7.002117, 12.408989], [6.952261, 9.009733, 11.871923], [0.633017, 3.661797, 11.46699], [6.955432, 5.70876, 10.759234], [0.627706, 7.771434, 10.028222], [6.958151, 2.383381, 9.647732], [0.641426, 4.506988, 9.046121], [6.953392, 6.488599, 8.19624], [0.633963, 1.157895, 7.766084], [7.002664, 3.275549, 7.381546], [1.895295, 4.94156, 5.674769], [0.645581, 7.032031, 6.135251], [0.684472, 2.723008, 5.19933], [0.630899, 9.361818, 15.152188], [1.895295, 3.915395, 15.775425], [0.631493, 6.02988, 16.298876], [1.895295, 8.11546, 16.919389], [0.630865, 2.633008, 17.531241], [1.895295, 4.757447, 18.105709], [0.63151, 6.849961, 18.696279], [1.895295, 8.949122, 19.301133], [3.158774, 1.0809, 0.285198], [4.421483, 3.179094, 0.881636], [3.154868, 5.267921, 1.485495], [4.421696, 7.379167, 2.026652], [3.153475, 1.925666, 2.668565], [4.407622, 4.013751, 3.286025], [3.147389, 6.120412, 3.821018], [4.381772, 0.599943, 4.36686], [1.895295, 7.315629, 14.503075], [1.895295, 3.086842, 13.508118], [0.632302, 5.161514, 13.917152], [3.159254, 7.002117, 12.408989], [1.895295, 9.014496, 11.851453], [3.157572, 3.661797, 11.46699], [1.895295, 5.71672, 10.76297], [3.162883, 7.771434, 10.028222], [1.895295, 2.384119, 9.618738], [3.149163, 4.506988, 9.046121], [1.895295, 6.501693, 8.209923], [3.156627, 1.157895, 7.766084], [1.895295, 3.247739, 7.326058], [4.400459, 4.988957, 5.700785], [3.145008, 7.032031, 6.135251], [3.106117, 2.723008, 5.19933], [3.15969, 9.361818, 15.152188], [4.423635, 3.915368, 15.775419], [3.159097, 6.02988, 16.298876], [4.424311, 8.113638, 16.91343], [3.159725, 2.633008, 17.531241], [4.423669, 4.756781, 18.101171], [3.15908, 6.849961, 18.696279], [4.424158, 8.942144, 19.288503], [5.689064, 1.074917, 0.270749], [6.956646, 3.179094, 0.881636], [5.689064, 5.263378, 1.476788], [6.956432, 7.379167, 2.026652], [5.689064, 1.901703, 2.62696], [6.970507, 4.013751, 3.286025], [5.689064, 6.112646, 3.820001], [6.996356, 0.599943, 4.36686], [4.424238, 7.314875, 14.50176], [4.422706, 3.093256, 13.509505], [3.158287, 5.161514, 13.917152], [5.689064, 6.992346, 12.41194], [4.425867, 9.009733, 11.871923], [5.689064, 3.663036, 11.470893], [4.422696, 5.70876, 10.759234], [5.689064, 7.760476, 10.046079], [4.419977, 2.383381, 9.647732], [5.689064, 4.499127, 9.043856], [4.424736, 6.488599, 8.19624], [5.689064, 1.157328, 7.823077], [4.375464, 3.275549, 7.381546], [6.977669, 4.988957, 5.700785], [5.689064, 7.052563, 6.132238], [5.689064, 2.622543, 5.270508]]}, "relaxed_by_dft_angstrom": {"symbols": ["Cu", "Cu", "Cu", "Cu", "Cu", "Cu", "Cu", "Cu", "Cu", "Cu", "Cu", "Cu", "Cu", "Cu", "Cu", "Cu", "Cu", "Cu", "Cu", "Cu", "Cu", "Cu", "Cu", "Cu", "Cu", "Cu", "Cu", "Cu", "Cu", "Cu", "Cu", "Cu", "Cu", "Cu", "Cu", "Cu", "Cu", "Cu", "Cu", "Cu", "Cu", "Cu", "Cu", "Cu", "Cu", "Cu", "Cu", "Cu", "Cu", "Cu", "Cu", "Cu", "Cu", "Cu", "Cu", "Cu", "Cu", "Cu", "Cu", "Cu", "Cu", "Cu", "Cu", "Cu", "Cu", "Cu", "Cu", "Cu", "Cu", "Cu", "Cu", "Cu", "Cu", "Cu", "Cu", "Cu", "Cu", "Cu", "Cu", "Cu", "Cu", "Cu", "Cu", "Cu", "Cu", "Cu", "Cu", "Cu", "Cu", "Cu", "Cu", "Cu", "Cu", "Cu", "Cu", "Sn"], "cell": [[7.587539, 0.0, 0.0], [0.0, 7.587539, 0.0], [0.0, 2.402721, 19.598203]], "positions": [[5.689064, 9.367548, 15.148966], [6.954694, 3.916259, 15.773485], [5.689064, 6.029702, 16.30008], [6.953658, 8.116652, 16.912443], [5.689064, 2.633698, 17.52347], [6.954494, 4.757672, 18.103679], [5.689064, 6.847642, 18.689513], [6.953908, 8.944011, 19.288195], [0.631582, 1.080037, 0.285358], [1.895295, 3.178421, 0.895412], [0.63483, 5.267432, 1.481275], [1.895295, 7.401656, 2.055896], [0.637732, 1.922257, 2.673566], [1.895295, 3.998077, 3.308847], [0.643229, 6.12036, 3.817971], [1.895295, 0.67085, 4.428631], [6.95363, 7.31414, 14.506636], [6.956045, 3.099528, 13.505385], [5.689064, 5.164125, 13.92856], [0.63129, 7.004162, 12.409137], [6.952452, 9.015345, 11.867851], [0.633628, 3.663996, 11.458904], [6.955011, 5.713086, 10.754242], [0.627249, 7.777217, 10.034578], [6.957667, 2.383701, 9.642497], [0.642532, 4.506975, 9.046625], [6.953697, 6.493756, 8.211054], [0.635062, 1.150279, 7.772297], [7.00872, 3.27723, 7.381134], [1.895295, 4.929806, 5.661679], [0.647587, 7.012853, 6.143527], [0.686609, 2.726675, 5.185283], [0.630285, 9.366639, 15.153012], [1.895295, 3.916682, 15.775469], [0.631253, 6.031079, 16.302743], [1.895295, 8.119365, 16.919645], [0.631093, 2.634386, 17.529432], [1.895295, 4.758719, 18.109121], [0.631315, 6.850021, 18.69631], [1.895295, 8.951042, 19.302951], [3.159008, 1.080037, 0.285358], [4.422666, 3.177388, 0.886845], [3.15576, 5.267432, 1.481275], [4.421856, 7.380178, 2.029378], [3.152858, 1.922257, 2.673566], [4.41009, 4.012049, 3.284024], [3.14736, 6.12036, 3.817971], [4.381882, 0.589575, 4.372262], [1.895295, 7.314845, 14.509396], [1.895295, 3.093737, 13.506313], [0.632123, 5.166911, 13.927804], [3.159299, 7.004162, 12.409137], [1.895295, 9.020272, 11.849748], [3.156961, 3.663996, 11.458904], [1.895295, 5.720583, 10.759823], [3.16334, 7.777217, 10.034578], [1.895295, 2.384091, 9.614719], [3.148057, 4.506975, 9.046625], [1.895295, 6.509578, 8.227091], [3.155527, 1.150279, 7.772297], [1.895295, 3.242427, 7.3229], [4.397177, 4.977055, 5.679975], [3.143003, 7.012853, 6.143527], [3.103981, 2.726675, 5.185283], [3.160305, 9.366639, 15.153012], [4.423434, 3.916259, 15.773485], [3.159336, 6.031079, 16.302743], [4.424471, 8.116652, 16.912443], [3.159496, 2.634386, 17.529432], [4.423634, 4.757672, 18.103679], [3.159275, 6.850021, 18.69631], [4.42422, 8.944011, 19.288195], [5.689064, 1.073721, 0.27184], [6.955463, 3.177388, 0.886845], [5.689064, 5.261853, 1.472941], [6.956272, 7.380178, 2.029378], [5.689064, 1.897504, 2.630618], [6.968038, 4.012049, 3.284024], [5.689064, 6.112805, 3.81479], [6.996247, 0.589575, 4.372262], [4.424498, 7.31414, 14.506636], [4.422083, 3.099528, 13.505385], [3.158466, 5.166911, 13.927804], [5.689064, 6.99603, 12.408993], [4.425676, 9.015345, 11.867851], [5.689064, 3.663871, 11.461997], [4.423117, 5.713086, 10.754242], [5.689064, 7.769533, 10.044406], [4.420461, 2.383701, 9.642497], [5.689064, 4.497637, 9.044597], [4.424432, 6.493756, 8.211054], [5.689064, 1.159222, 7.81465], [4.369409, 3.27723, 7.381134], [6.980952, 4.977055, 5.679975], [5.689064, 7.034502, 6.137789], [5.689064, 2.611744, 5.274153]]}}, {"cell": "Σ9(221) tilt boundary with one Sn", "site": "in place of one Cu, 0.2 Å from site 3, with like sites only 2.53 Å apart, 11 neighbours at 2.45–2.85 Å and the next at 3.35", "energy_from_the_grain_eV": -0.294, "k_mesh": [4, 4, 2], "energy_eV": -635999.5576937714, "stress_GPa": [[-0.2104, -0.0, -0.0], [-0.0, -1.6493, -0.1056], [-0.0, -0.1056, -1.4793]], "total_site_moment_bohr_magnetons": 0.0, "start_made_by": "relaxation in the learned potential PET-OMat", "start_angstrom": {"symbols": ["Cu", "Cu", "Cu", "Cu", "Cu", "Cu", "Cu", "Cu", "Cu", "Cu", "Cu", "Cu", "Cu", "Cu", "Cu", "Cu", "Cu", "Cu", "Cu", "Cu", "Cu", "Cu", "Cu", "Cu", "Cu", "Cu", "Cu", "Cu", "Cu", "Cu", "Cu", "Cu", "Cu", "Cu", "Cu", "Cu", "Cu", "Cu", "Cu", "Cu", "Cu", "Cu", "Cu", "Cu", "Cu", "Cu", "Cu", "Cu", "Cu", "Cu", "Cu", "Cu", "Cu", "Cu", "Cu", "Cu", "Cu", "Cu", "Cu", "Cu", "Cu", "Cu", "Cu", "Cu", "Cu", "Cu", "Cu", "Cu", "Cu", "Cu", "Cu", "Cu", "Cu", "Cu", "Cu", "Cu", "Cu", "Cu", "Cu", "Cu", "Cu", "Cu", "Cu", "Cu", "Sn", "Cu", "Cu", "Cu", "Cu", "Cu", "Cu", "Cu", "Cu", "Cu", "Cu", "Cu"], "cell": [[7.587539, 0.0, 0.0], [0.0, 7.587539, 0.0], [0.0, 2.402721, 19.598203]], "positions": [[5.684237, 9.407217, 15.172307], [6.959549, 3.923855, 15.829158], [5.693885, 6.095916, 16.357916], [6.955111, 8.164365, 16.923888], [5.691841, 2.669348, 17.58426], [6.954712, 4.805186, 18.140357], [5.69014, 6.91006, 18.733998], [6.954862, 8.995137, 19.336393], [0.630705, 1.131138, 0.323331], [1.894432, 3.236936, 0.918837], [0.630705, 5.326077, 1.515842], [1.89444, 7.450949, 2.092266], [0.630705, 1.976313, 2.698109], [1.894931, 4.062324, 3.323516], [0.630705, 6.172722, 3.8525], [1.895063, 0.733458, 4.463412], [6.962379, 7.370703, 14.434955], [6.95973, 3.11628, 13.497325], [5.720383, 5.185839, 14.091234], [0.630705, 6.788669, 12.313042], [7.017235, 8.910079, 11.914186], [0.630705, 3.606872, 11.418263], [6.973357, 5.59484, 10.54434], [0.630705, 7.715583, 10.018789], [6.953539, 2.332455, 9.620037], [0.630705, 4.374179, 8.829125], [6.955778, 6.439251, 8.153385], [0.630705, 1.075157, 7.792843], [6.952645, 3.068729, 7.206643], [1.894891, 4.936145, 5.721805], [0.630705, 7.019389, 6.113388], [0.630705, 2.782327, 5.112927], [0.630705, 9.399053, 15.161471], [1.889399, 3.923855, 15.829158], [0.630705, 6.081861, 16.316207], [1.893837, 8.164365, 16.923888], [0.630705, 2.665895, 17.576354], [1.894236, 4.805186, 18.140357], [0.630705, 6.904366, 18.715554], [1.894086, 8.995137, 19.336393], [3.15831, 1.131724, 0.33027], [4.424474, 3.239561, 0.930075], [3.159427, 5.328939, 1.521672], [4.424474, 7.452417, 2.095556], [3.159384, 1.976496, 2.701619], [4.424474, 4.06337, 3.3275], [3.159026, 6.174475, 3.853576], [4.424474, 0.733337, 4.466767], [1.88657, 7.370703, 14.434955], [1.889219, 3.11628, 13.497325], [0.630705, 5.166186, 14.009632], [3.106506, 6.692331, 12.31997], [1.831714, 8.910079, 11.914186], [3.142375, 3.68738, 11.438349], [1.875591, 5.59484, 10.54434], [3.136658, 7.701934, 10.010197], [1.89541, 2.332455, 9.620037], [3.156893, 4.383517, 8.840286], [1.893171, 6.439251, 8.153385], [3.159895, 1.076118, 7.78653], [1.896304, 3.068729, 7.206643], [4.424474, 4.939624, 5.719162], [3.158616, 7.016935, 6.114423], [3.159674, 2.782582, 5.113089], [3.164712, 9.407217, 15.172307], [4.424474, 3.951533, 15.876426], [3.155064, 6.095916, 16.357916], [4.424474, 8.168324, 16.937094], [3.157107, 2.669348, 17.58426], [4.424474, 4.811912, 18.165907], [3.158808, 6.91006, 18.733998], [4.424474, 8.999287, 19.341229], [5.690638, 1.131724, 0.33027], [6.954516, 3.236936, 0.918837], [5.689521, 5.328939, 1.521672], [6.954508, 7.450949, 2.092266], [5.689565, 1.976496, 2.701619], [6.954017, 4.062324, 3.323516], [5.689922, 6.174475, 3.853576], [6.953886, 0.733458, 4.463412], [4.424474, 7.324177, 14.477743], [4.424474, 3.263393, 13.569932], [3.128565, 5.185839, 14.091234], [5.742442, 6.692331, 12.31997], [4.424474, 8.899051, 12.091451], [5.706574, 3.68738, 11.438349], [4.424474, 5.605741, 10.545467], [5.71229, 7.701934, 10.010197], [4.424474, 2.346175, 9.596438], [5.692056, 4.383517, 8.840286], [4.424474, 6.443803, 8.155646], [5.689054, 1.076118, 7.78653], [4.424474, 3.078596, 7.204635], [6.954057, 4.936145, 5.721805], [5.690332, 7.016935, 6.114423], [5.689274, 2.782582, 5.113089]]}, "relaxed_by_dft_angstrom": {"symbols": ["Cu", "Cu", "Cu", "Cu", "Cu", "Cu", "Cu", "Cu", "Cu", "Cu", "Cu", "Cu", "Cu", "Cu", "Cu", "Cu", "Cu", "Cu", "Cu", "Cu", "Cu", "Cu", "Cu", "Cu", "Cu", "Cu", "Cu", "Cu", "Cu", "Cu", "Cu", "Cu", "Cu", "Cu", "Cu", "Cu", "Cu", "Cu", "Cu", "Cu", "Cu", "Cu", "Cu", "Cu", "Cu", "Cu", "Cu", "Cu", "Cu", "Cu", "Cu", "Cu", "Cu", "Cu", "Cu", "Cu", "Cu", "Cu", "Cu", "Cu", "Cu", "Cu", "Cu", "Cu", "Cu", "Cu", "Cu", "Cu", "Cu", "Cu", "Cu", "Cu", "Cu", "Cu", "Cu", "Cu", "Cu", "Cu", "Cu", "Cu", "Cu", "Cu", "Cu", "Cu", "Sn", "Cu", "Cu", "Cu", "Cu", "Cu", "Cu", "Cu", "Cu", "Cu", "Cu", "Cu"], "cell": [[7.587539, 0.0, 0.0], [0.0, 7.587539, 0.0], [0.0, 2.402721, 19.598203]], "positions": [[5.684656, 9.419753, 15.170495], [6.959958, 3.926878, 15.825132], [5.692969, 6.100247, 16.357004], [6.955072, 8.171874, 16.921881], [5.692252, 2.672423, 17.580369], [6.95386, 4.808208, 18.140342], [5.690032, 6.913291, 18.73006], [6.954603, 8.998045, 19.336886], [0.630705, 1.130991, 0.322461], [1.894631, 3.236557, 0.919092], [0.630705, 5.324833, 1.512469], [1.894208, 7.450021, 2.094366], [0.630705, 1.973314, 2.700593], [1.895659, 4.06099, 3.320819], [0.630705, 6.171177, 3.852468], [1.895002, 0.727646, 4.46397], [6.964285, 7.370753, 14.453398], [6.961941, 3.128312, 13.487374], [5.721454, 5.196781, 14.095943], [0.630705, 6.809465, 12.320189], [7.017629, 8.921632, 11.894189], [0.630705, 3.59679, 11.394312], [6.970902, 5.594423, 10.560421], [0.630705, 7.706203, 10.013803], [6.954035, 2.318612, 9.604997], [0.630705, 4.366424, 8.848394], [6.955707, 6.430677, 8.162367], [0.630705, 1.070288, 7.789505], [6.951651, 3.071609, 7.211183], [1.895191, 4.928952, 5.70977], [0.630705, 7.009061, 6.117265], [0.630705, 2.782967, 5.110381], [0.630705, 9.409297, 15.160147], [1.88899, 3.926878, 15.825132], [0.630705, 6.081552, 16.318933], [1.893876, 8.171874, 16.921881], [0.630705, 2.669105, 17.574107], [1.895089, 4.808208, 18.140342], [0.630705, 6.908444, 18.711857], [1.894345, 8.998045, 19.336886], [3.15861, 1.131214, 0.329215], [4.424474, 3.239168, 0.931514], [3.159764, 5.328332, 1.518314], [4.424474, 7.451392, 2.098967], [3.15941, 1.973187, 2.703161], [4.424474, 4.062197, 3.325655], [3.159068, 6.172851, 3.853936], [4.424474, 0.726959, 4.468785], [1.884663, 7.370753, 14.453398], [1.887008, 3.128312, 13.487374], [0.630705, 5.176188, 14.010955], [3.101833, 6.706333, 12.329225], [1.83132, 8.921632, 11.894189], [3.140303, 3.665128, 11.414165], [1.878047, 5.594423, 10.560421], [3.140086, 7.696863, 10.012682], [1.894913, 2.318612, 9.604997], [3.158445, 4.376529, 8.858525], [1.893242, 6.430677, 8.162367], [3.160336, 1.068336, 7.786974], [1.897298, 3.071609, 7.211183], [4.424474, 4.931882, 5.710765], [3.158241, 7.006215, 6.118709], [3.159864, 2.782101, 5.110715], [3.164292, 9.419753, 15.170495], [4.424474, 3.956267, 15.874345], [3.15598, 6.100247, 16.357004], [4.424474, 8.176448, 16.934047], [3.156696, 2.672423, 17.580369], [4.424474, 4.815322, 18.16609], [3.158917, 6.913291, 18.73006], [4.424474, 9.002558, 19.340211], [5.690338, 1.131214, 0.329215], [6.954318, 3.236557, 0.919092], [5.689184, 5.328332, 1.518314], [6.95474, 7.450021, 2.094366], [5.689539, 1.973187, 2.703161], [6.953289, 4.06099, 3.320819], [5.689881, 6.172851, 3.853936], [6.953947, 0.727646, 4.46397], [4.424474, 7.33557, 14.484626], [4.424474, 3.285823, 13.564755], [3.127495, 5.196781, 14.095943], [5.747115, 6.706333, 12.329225], [4.424474, 8.90524, 12.106151], [5.708645, 3.665128, 11.414165], [4.424474, 5.599474, 10.565053], [5.708862, 7.696863, 10.012682], [4.424474, 2.329999, 9.591088], [5.690503, 4.376529, 8.858525], [4.424474, 6.437308, 8.167261], [5.688612, 1.068336, 7.786974], [4.424474, 3.07784, 7.210293], [6.953758, 4.928952, 5.70977], [5.690708, 7.006215, 6.118709], [5.689085, 2.782101, 5.110715]]}}, {"cell": "Σ9(221) tilt boundary with one Sn", "site": "in place of one Cu, 0.1 Å from site 2, with like sites only 2.53 Å apart, 10 neighbours at 2.50–2.64 Å and the next at 3.36", "energy_from_the_grain_eV": -0.267, "k_mesh": [4, 4, 2], "energy_eV": -635999.4839094478, "stress_GPa": [[-0.3617, -0.0, -0.0], [-0.0, -1.6632, 0.2616], [-0.0, 0.2616, -2.2149]], "total_site_moment_bohr_magnetons": 0.0, "start_made_by": "relaxation in the learned potential PET-OMat", "start_angstrom": {"symbols": ["Cu", "Cu", "Cu", "Cu", "Cu", "Cu", "Cu", "Cu", "Cu", "Cu", "Cu", "Cu", "Cu", "Cu", "Cu", "Cu", "Cu", "Cu", "Cu", "Cu", "Cu", "Cu", "Cu", "Cu", "Cu", "Cu", "Cu", "Cu", "Cu", "Cu", "Cu", "Cu", "Cu", "Cu", "Cu", "Cu", "Cu", "Cu", "Cu", "Cu", "Cu", "Cu", "Cu", "Cu", "Cu", "Cu", "Cu", "Cu", "Cu", "Cu", "Cu", "Cu", "Cu", "Cu", "Cu", "Cu", "Cu", "Cu", "Cu", "Cu", "Sn", "Cu", "Cu", "Cu", "Cu", "Cu", "Cu", "Cu", "Cu", "Cu", "Cu", "Cu", "Cu", "Cu", "Cu", "Cu", "Cu", "Cu", "Cu", "Cu", "Cu", "Cu", "Cu", "Cu", "Cu", "Cu", "Cu", "Cu", "Cu", "Cu", "Cu", "Cu", "Cu", "Cu", "Cu", "Cu"], "cell": [[7.587539, 0.0, 0.0], [0.0, 7.587539, 0.0], [0.0, 2.402721, 19.598203]], "positions": [[5.689064, 9.373566, 15.167678], [6.952044, 3.927954, 15.788994], [5.689064, 6.052585, 16.307579], [6.953144, 8.138538, 16.924953], [5.689064, 2.662787, 17.542113], [6.953629, 4.790375, 18.112017], [5.689064, 6.885812, 18.705585], [6.951312, 8.990836, 19.300386], [0.629537, 1.12095, 0.28775], [1.895295, 3.217403, 0.875671], [0.627289, 5.327867, 1.467343], [1.895295, 7.447432, 2.044418], [0.627818, 1.957389, 2.668381], [1.895295, 4.05607, 3.221594], [0.612123, 6.201113, 3.792664], [1.895295, 0.716431, 4.443183], [6.952388, 7.328704, 14.50317], [6.947836, 3.085479, 13.516444], [5.689064, 5.156869, 13.942286], [0.622935, 6.937729, 12.421722], [6.956396, 8.971489, 11.888571], [0.626571, 3.59754, 11.479004], [6.940143, 5.64452, 10.772577], [0.62871, 7.689153, 10.080387], [6.94458, 2.313853, 9.63175], [0.597162, 4.439008, 9.084975], [6.949087, 6.422205, 8.207833], [0.595597, 1.029175, 7.839084], [6.895289, 3.146368, 7.270993], [1.895295, 4.999043, 5.488266], [0.629944, 7.001077, 6.126741], [0.592306, 2.78627, 5.032878], [0.630012, 9.373896, 15.160983], [1.895295, 3.927118, 15.793189], [0.630586, 6.054079, 16.307157], [1.895295, 8.138667, 16.920021], [0.629463, 2.659548, 17.538118], [1.895295, 4.787815, 18.107185], [0.629815, 6.885281, 18.698215], [1.895295, 8.988443, 19.29339], [3.161052, 1.12095, 0.28775], [4.424936, 3.2243, 0.89525], [3.1633, 5.327867, 1.467343], [4.430898, 7.453837, 2.052691], [3.162772, 1.957389, 2.668381], [4.428991, 4.06857, 3.277341], [3.178466, 6.201113, 3.792664], [4.429077, 0.717205, 4.455613], [1.895295, 7.329571, 14.4979], [1.895295, 3.096209, 13.523707], [0.629079, 5.150361, 13.958019], [3.167654, 6.937729, 12.421722], [1.895295, 8.953455, 11.941583], [3.164018, 3.59754, 11.479004], [1.895295, 5.636871, 10.788388], [3.161879, 7.689153, 10.080387], [1.895295, 2.28374, 9.704504], [3.193427, 4.439008, 9.084975], [1.895295, 6.424137, 8.22213], [3.194992, 1.029175, 7.839084], [1.895295, 3.211386, 7.233117], [4.432145, 4.935421, 5.665601], [3.160645, 7.001077, 6.126741], [3.198283, 2.78627, 5.032878], [3.160577, 9.373896, 15.160983], [4.426084, 3.927954, 15.788994], [3.160003, 6.054079, 16.307157], [4.424984, 8.138538, 16.924953], [3.161126, 2.659548, 17.538118], [4.424499, 4.790375, 18.112017], [3.160774, 6.885281, 18.698215], [4.426816, 8.990836, 19.300386], [5.689064, 1.128292, 0.294848], [6.953192, 3.2243, 0.89525], [5.689064, 5.327362, 1.485449], [6.94723, 7.453837, 2.052691], [5.689064, 1.972271, 2.690659], [6.949137, 4.06857, 3.277341], [5.689064, 6.185606, 3.826622], [6.949051, 0.717205, 4.455613], [4.425741, 7.328704, 14.50317], [4.430292, 3.085479, 13.516444], [3.16151, 5.150361, 13.958019], [5.689064, 6.96068, 12.412762], [4.421732, 8.971489, 11.888571], [5.689064, 3.59488, 11.455198], [4.437985, 5.64452, 10.772577], [5.689064, 7.710853, 10.049498], [4.433549, 2.313853, 9.63175], [5.689064, 4.422731, 9.012506], [4.429041, 6.422205, 8.207833], [5.689064, 1.068939, 7.791989], [4.482839, 3.146368, 7.270993], [6.945983, 4.935421, 5.665601], [5.689064, 6.998087, 6.132075], [5.689064, 2.773799, 5.118528]]}, "relaxed_by_dft_angstrom": {"symbols": ["Cu", "Cu", "Cu", "Cu", "Cu", "Cu", "Cu", "Cu", "Cu", "Cu", "Cu", "Cu", "Cu", "Cu", "Cu", "Cu", "Cu", "Cu", "Cu", "Cu", "Cu", "Cu", "Cu", "Cu", "Cu", "Cu", "Cu", "Cu", "Cu", "Cu", "Cu", "Cu", "Cu", "Cu", "Cu", "Cu", "Cu", "Cu", "Cu", "Cu", "Cu", "Cu", "Cu", "Cu", "Cu", "Cu", "Cu", "Cu", "Cu", "Cu", "Cu", "Cu", "Cu", "Cu", "Cu", "Cu", "Cu", "Cu", "Cu", "Cu", "Sn", "Cu", "Cu", "Cu", "Cu", "Cu", "Cu", "Cu", "Cu", "Cu", "Cu", "Cu", "Cu", "Cu", "Cu", "Cu", "Cu", "Cu", "Cu", "Cu", "Cu", "Cu", "Cu", "Cu", "Cu", "Cu", "Cu", "Cu", "Cu", "Cu", "Cu", "Cu", "Cu", "Cu", "Cu", "Cu"], "cell": [[7.587539, 0.0, 0.0], [0.0, 7.587539, 0.0], [0.0, 2.402721, 19.598203]], "positions": [[5.689064, 9.380229, 15.16839], [6.950964, 3.929629, 15.787087], [5.689064, 6.05434, 16.311163], [6.953845, 8.143101, 16.924207], [5.689064, 2.663919, 17.540288], [6.953802, 4.792094, 18.114083], [5.689064, 6.886738, 18.704574], [6.951777, 8.992042, 19.301704], [0.630409, 1.118547, 0.286835], [1.895295, 3.215379, 0.877434], [0.62779, 5.325902, 1.465327], [1.895295, 7.444482, 2.047056], [0.629778, 1.952351, 2.670062], [1.895295, 4.054325, 3.221706], [0.61099, 6.197336, 3.793143], [1.895295, 0.706199, 4.444377], [6.952288, 7.329196, 14.509496], [6.945902, 3.093974, 13.510717], [5.689064, 5.164808, 13.952386], [0.622509, 6.941487, 12.422438], [6.9582, 8.977903, 11.883038], [0.626046, 3.598328, 11.469212], [6.940837, 5.6482, 10.769079], [0.630537, 7.694561, 10.084485], [6.945235, 2.312792, 9.625953], [0.59756, 4.43927, 9.084671], [6.94761, 6.431837, 8.229032], [0.600157, 1.020051, 7.84269], [6.893306, 3.134387, 7.268948], [1.895295, 4.995722, 5.485739], [0.625191, 6.990614, 6.130914], [0.593725, 2.785606, 5.025429], [0.629817, 9.381839, 15.159476], [1.895295, 3.929482, 15.790711], [0.630558, 6.055646, 16.30858], [1.895295, 8.14373, 16.917666], [0.629363, 2.662144, 17.534765], [1.895295, 4.789698, 18.108004], [0.630426, 6.886162, 18.696509], [1.895295, 8.989603, 19.292777], [3.160181, 1.118547, 0.286835], [4.424446, 3.221635, 0.896713], [3.162799, 5.325902, 1.465327], [4.431467, 7.453526, 2.054925], [3.160811, 1.952351, 2.670062], [4.428889, 4.066614, 3.275818], [3.179599, 6.197336, 3.793143], [4.429419, 0.711057, 4.456514], [1.895295, 7.33036, 14.502704], [1.895295, 3.1051, 13.517779], [0.628329, 5.15671, 13.966035], [3.16808, 6.941487, 12.422438], [1.895295, 8.959732, 11.937027], [3.164543, 3.598328, 11.469212], [1.895295, 5.638823, 10.785069], [3.160052, 7.694561, 10.084485], [1.895295, 2.283429, 9.703323], [3.193029, 4.43927, 9.084671], [1.895295, 6.420062, 8.23279], [3.190432, 1.020051, 7.84269], [1.895295, 3.208153, 7.235297], [4.432822, 4.925524, 5.654512], [3.165398, 6.990614, 6.130914], [3.196864, 2.785606, 5.025429], [3.160772, 9.381839, 15.159476], [4.427164, 3.929629, 15.787087], [3.160031, 6.055646, 16.30858], [4.424283, 8.143101, 16.924207], [3.161226, 2.662144, 17.534765], [4.424326, 4.792094, 18.114083], [3.160164, 6.886162, 18.696509], [4.426351, 8.992042, 19.301704], [5.689064, 1.126528, 0.292511], [6.953683, 3.221635, 0.896713], [5.689064, 5.324664, 1.48397], [6.946661, 7.453526, 2.054925], [5.689064, 1.968388, 2.690624], [6.949239, 4.066614, 3.275818], [5.689064, 6.185185, 3.827169], [6.948709, 0.711057, 4.456514], [4.42584, 7.329196, 14.509496], [4.432226, 3.093974, 13.510717], [3.16226, 5.15671, 13.966035], [5.689064, 6.965437, 12.41376], [4.419928, 8.977903, 11.883038], [5.689064, 3.593674, 11.439061], [4.437291, 5.6482, 10.769079], [5.689064, 7.72026, 10.060606], [4.432893, 2.312792, 9.625953], [5.689064, 4.422273, 9.010098], [4.430519, 6.431837, 8.229032], [5.689064, 1.059188, 7.801731], [4.484822, 3.134387, 7.268948], [6.945306, 4.925524, 5.654512], [5.689064, 6.985954, 6.139725], [5.689064, 2.773091, 5.108519]]}}, {"cell": "clean Σ5(100) twist boundary", "dft_version": "0.2.0", "k_mesh": [4, 4, 2], "energy_eV": -663116.5369925527, "stress_GPa": [[1.9178, -0.0, -0.0], [-0.0, 1.9178, -0.0], [-0.0, -0.0, 0.3681]], "total_site_moment_bohr_magnetons": 0.0, "start_made_by": "relaxation in the learned potential PET-OMat", "start_angstrom": {"symbols": ["Cu", "Cu", "Cu", "Cu", "Cu", "Cu", "Cu", "Cu", "Cu", "Cu", "Cu", "Cu", "Cu", "Cu", "Cu", "Cu", "Cu", "Cu", "Cu", "Cu", "Cu", "Cu", "Cu", "Cu", "Cu", "Cu", "Cu", "Cu", "Cu", "Cu", "Cu", "Cu", "Cu", "Cu", "Cu", "Cu", "Cu", "Cu", "Cu", "Cu", "Cu", "Cu", "Cu", "Cu", "Cu", "Cu", "Cu", "Cu", "Cu", "Cu", "Cu", "Cu", "Cu", "Cu", "Cu", "Cu", "Cu", "Cu", "Cu", "Cu", "Cu", "Cu", "Cu", "Cu", "Cu", "Cu", "Cu", "Cu", "Cu", "Cu", "Cu", "Cu", "Cu", "Cu", "Cu", "Cu", "Cu", "Cu", "Cu", "Cu", "Cu", "Cu", "Cu", "Cu", "Cu", "Cu", "Cu", "Cu", "Cu", "Cu", "Cu", "Cu", "Cu", "Cu", "Cu", "Cu", "Cu", "Cu", "Cu", "Cu"], "cell": [[7.587539, -2.52918, 0.0], [2.52918, 7.587539, 0.0], [0.0, 0.0, 18.470154]], "positions": [[7.261656, 2.404228, 14.941692], [2.287667, 2.34322, 14.941692], [2.275986, 4.945088, 14.718425], [9.851844, 5.017777, 14.941692], [7.407034, -0.10159, 14.941692], [8.618643, 3.662441, 16.676034], [3.520868, 3.698556, 16.676034], [6.051698, 1.131611, 16.676034], [1.011396, 1.151319, 16.74681], [8.616992, 1.171027, 16.676034], [9.851674, 4.936952, 0.010568], [7.326209, -0.10142, 0.010568], [7.342481, 2.404058, 0.010568], [2.287837, 2.424045, 0.010568], [2.275986, 4.945088, 0.010568], [1.011396, 1.151319, 1.74448], [8.616992, 1.171027, 1.815255], [8.618643, 3.662441, 1.815255], [3.520868, 3.698556, 1.815255], [6.051698, 1.131611, 1.815255], [2.287667, 2.34322, 3.549598], [2.275986, 4.945088, 3.772865], [4.793484, 2.488598, 3.549598], [7.407034, -0.10159, 3.549598], [7.261656, 2.404228, 3.549598], [8.144241, 2.110033, 12.784675], [2.581862, 3.225805, 12.784675], [9.557648, 4.135192, 12.784675], [6.524449, 0.192605, 12.784675], [1.011396, 1.151319, 13.007942], [2.275986, 4.945088, 10.979556], [4.32593, 3.430202, 11.050332], [6.320052, 1.936674, 11.050332], [8.348638, 0.365964, 11.050332], [7.81358, 3.930795, 11.050332], [6.58921, 0.144246, 9.245645], [1.011396, 1.151319, 9.245645], [8.07948, 2.158392, 9.245645], [2.533503, 3.161043, 9.245645], [9.606008, 4.199954, 9.245645], [8.348638, 0.365964, 7.440958], [2.755221, 1.401616, 7.440958], [2.275986, 4.945088, 7.511734], [4.32593, 3.430202, 7.440958], [6.320052, 1.936674, 7.440958], [2.581862, 3.225805, 5.706615], [9.557648, 4.135192, 5.706615], [6.524449, 0.192605, 5.706615], [1.011396, 1.151319, 5.483348], [8.144241, 2.110033, 5.706615], [2.203297, -0.124952, 14.941692], [7.346026, 4.872399, 14.941692], [4.805165, -0.113271, 14.718425], [4.793484, 2.488598, 14.941692], [4.877854, 4.956769, 14.941692], [3.560284, 1.133261, 16.676034], [6.050047, -1.359803, 16.676034], [3.522518, 6.18997, 16.676034], [6.069755, 3.680498, 16.74681], [6.087813, 6.229386, 16.676034], [4.793315, 2.407773, 0.010568], [4.797029, 4.956939, 0.010568], [2.284122, -0.125121, 0.010568], [7.346196, 4.953224, 0.010568], [4.805165, -0.113271, 0.010568], [6.069755, 3.680498, 1.74448], [6.087813, 6.229386, 1.815255], [3.560284, 1.133261, 1.815255], [6.050047, -1.359803, 1.815255], [3.522518, 6.18997, 1.815255], [7.346026, 4.872399, 3.549598], [4.805165, -0.113271, 3.772865], [9.851844, 5.017777, 3.549598], [4.877854, 4.956769, 3.549598], [2.203297, -0.124952, 3.549598], [3.085882, -0.419147, 12.784675], [7.640221, 5.754985, 12.784675], [4.499289, 1.606012, 12.784675], [3.995269, 5.250964, 12.784675], [6.069755, 3.680498, 13.007942], [4.805165, -0.113271, 10.979556], [6.85511, -1.628157, 11.050332], [3.790872, 6.995033, 11.050332], [5.819459, 5.424323, 11.050332], [2.755221, 1.401616, 11.050332], [4.060031, 5.202605, 9.245645], [6.069755, 3.680498, 9.245645], [3.021121, -0.370788, 9.245645], [7.591862, 5.690223, 9.245645], [4.547649, 1.670774, 9.245645], [5.819459, 5.424323, 7.440958], [7.81358, 3.930795, 7.440958], [4.805165, -0.113271, 7.511734], [6.85511, -1.628157, 7.440958], [3.790872, 6.995033, 7.440958], [7.640221, 5.754985, 5.706615], [4.499289, 1.606012, 5.706615], [3.995269, 5.250964, 5.706615], [6.069755, 3.680498, 5.483348], [3.085882, -0.419147, 5.706615]]}, "relaxed_by_dft_angstrom": {"symbols": ["Cu", "Cu", "Cu", "Cu", "Cu", "Cu", "Cu", "Cu", "Cu", "Cu", "Cu", "Cu", "Cu", "Cu", "Cu", "Cu", "Cu", "Cu", "Cu", "Cu", "Cu", "Cu", "Cu", "Cu", "Cu", "Cu", "Cu", "Cu", "Cu", "Cu", "Cu", "Cu", "Cu", "Cu", "Cu", "Cu", "Cu", "Cu", "Cu", "Cu", "Cu", "Cu", "Cu", "Cu", "Cu", "Cu", "Cu", "Cu", "Cu", "Cu", "Cu", "Cu", "Cu", "Cu", "Cu", "Cu", "Cu", "Cu", "Cu", "Cu", "Cu", "Cu", "Cu", "Cu", "Cu", "Cu", "Cu", "Cu", "Cu", "Cu", "Cu", "Cu", "Cu", "Cu", "Cu", "Cu", "Cu", "Cu", "Cu", "Cu", "Cu", "Cu", "Cu", "Cu", "Cu", "Cu", "Cu", "Cu", "Cu", "Cu", "Cu", "Cu", "Cu", "Cu", "Cu", "Cu", "Cu", "Cu", "Cu", "Cu"], "cell": [[7.587539, -2.52918, 0.0], [2.52918, 7.587539, 0.0], [0.0, 0.0, 18.470154]], "positions": [[7.261656, 2.404228, 14.941692], [2.287667, 2.34322, 14.941692], [2.275986, 4.945088, 14.718425], [9.851844, 5.017777, 14.941692], [7.407034, -0.10159, 14.941692], [8.618643, 3.662441, 16.676035], [3.520868, 3.698556, 16.676035], [6.051698, 1.131611, 16.676035], [1.011396, 1.151319, 16.74681], [8.616992, 1.171027, 16.676035], [9.851674, 4.936952, 0.010568], [7.326209, -0.10142, 0.010568], [7.342481, 2.404058, 0.010568], [2.287836, 2.424045, 0.010568], [2.275986, 4.945088, 0.010568], [1.011396, 1.151319, 1.744479], [8.616992, 1.171027, 1.815255], [8.618643, 3.662441, 1.815255], [3.520868, 3.698556, 1.815255], [6.051698, 1.131611, 1.815255], [2.287667, 2.34322, 3.549598], [2.275986, 4.945088, 3.772865], [4.793484, 2.488598, 3.549598], [7.407034, -0.10159, 3.549598], [7.261656, 2.404228, 3.549598], [8.144241, 2.110032, 12.784675], [2.581862, 3.225805, 12.784675], [9.557649, 4.135192, 12.784675], [6.524449, 0.192605, 12.784675], [1.011396, 1.151319, 13.007942], [2.275986, 4.945088, 10.979556], [4.32593, 3.430202, 11.050332], [6.320052, 1.936674, 11.050332], [8.348638, 0.365964, 11.050332], [7.81358, 3.930795, 11.050332], [6.58921, 0.144246, 9.245645], [1.011396, 1.151319, 9.245645], [8.07948, 2.158392, 9.245645], [2.533503, 3.161043, 9.245645], [9.606008, 4.199954, 9.245645], [8.348638, 0.365964, 7.440958], [2.755221, 1.401616, 7.440958], [2.275986, 4.945088, 7.511733], [4.32593, 3.430202, 7.440958], [6.320052, 1.936674, 7.440958], [2.581862, 3.225805, 5.706615], [9.557649, 4.135192, 5.706615], [6.524449, 0.192605, 5.706615], [1.011396, 1.151319, 5.483348], [8.144241, 2.110032, 5.706615], [2.203297, -0.124952, 14.941692], [7.346026, 4.872399, 14.941692], [4.805165, -0.113271, 14.718425], [4.793484, 2.488598, 14.941692], [4.877854, 4.956769, 14.941692], [3.560283, 1.133261, 16.676035], [6.050047, -1.359803, 16.676035], [3.522518, 6.18997, 16.676035], [6.069755, 3.680498, 16.74681], [6.087813, 6.229386, 16.676035], [4.793315, 2.407773, 0.010568], [4.797029, 4.956939, 0.010568], [2.284122, -0.125122, 0.010568], [7.346196, 4.953224, 0.010568], [4.805165, -0.113271, 0.010568], [6.069755, 3.680498, 1.744479], [6.087813, 6.229386, 1.815255], [3.560283, 1.133261, 1.815255], [6.050047, -1.359803, 1.815255], [3.522518, 6.18997, 1.815255], [7.346026, 4.872399, 3.549598], [4.805165, -0.113271, 3.772865], [9.851844, 5.017777, 3.549598], [4.877854, 4.956769, 3.549598], [2.203297, -0.124952, 3.549598], [3.085882, -0.419147, 12.784675], [7.640221, 5.754985, 12.784675], [4.499289, 1.606012, 12.784675], [3.995269, 5.250964, 12.784675], [6.069755, 3.680498, 13.007942], [4.805165, -0.113271, 10.979556], [6.85511, -1.628158, 11.050332], [3.790872, 6.995033, 11.050332], [5.819459, 5.424323, 11.050332], [2.755221, 1.401616, 11.050332], [4.060031, 5.202605, 9.245645], [6.069755, 3.680498, 9.245645], [3.02112, -0.370788, 9.245645], [7.591862, 5.690223, 9.245645], [4.547648, 1.670774, 9.245645], [5.819459, 5.424323, 7.440958], [7.81358, 3.930795, 7.440958], [4.805165, -0.113271, 7.511733], [6.85511, -1.628158, 7.440958], [3.790872, 6.995033, 7.440958], [7.640221, 5.754985, 5.706615], [4.499289, 1.606012, 5.706615], [3.995269, 5.250964, 5.706615], [6.069755, 3.680498, 5.483348], [3.085882, -0.419147, 5.706615]]}}, {"cell": "Σ5(100) twist boundary with one Sn", "site": "in place of one Cu, 0.2 Å from site 4, 12 neighbours at 2.68–2.70 Å and the next at 3.51", "energy_from_the_grain_eV": -0.746, "k_mesh": [4, 4, 2], "energy_eV": -662524.148695816, "stress_GPa": [[0.2984, 0.0, 0.0], [0.0, 0.2984, 0.0], [0.0, 0.0, -0.9444]], "total_site_moment_bohr_magnetons": 0.0, "start_made_by": "relaxation in the learned potential PET-OMat", "start_angstrom": {"symbols": ["Cu", "Cu", "Cu", "Cu", "Cu", "Cu", "Cu", "Cu", "Cu", "Cu", "Cu", "Cu", "Cu", "Cu", "Cu", "Cu", "Cu", "Cu", "Cu", "Cu", "Cu", "Cu", "Cu", "Cu", "Cu", "Cu", "Cu", "Cu", "Cu", "Cu", "Cu", "Cu", "Cu", "Cu", "Cu", "Cu", "Cu", "Cu", "Cu", "Cu", "Cu", "Cu", "Cu", "Cu", "Cu", "Cu", "Cu", "Cu", "Cu", "Cu", "Cu", "Cu", "Cu", "Cu", "Cu", "Cu", "Cu", "Cu", "Cu", "Cu", "Cu", "Cu", "Cu", "Cu", "Cu", "Cu", "Cu", "Cu", "Cu", "Cu", "Cu", "Cu", "Cu", "Cu", "Cu", "Cu", "Cu", "Cu", "Cu", "Cu", "Cu", "Cu", "Cu", "Cu", "Cu", "Cu", "Cu", "Cu", "Cu", "Cu", "Cu", "Cu", "Sn", "Cu", "Cu", "Cu", "Cu", "Cu", "Cu", "Cu"], "cell": [[7.587539, -2.52918, 0.0], [2.52918, 7.587539, 0.0], [0.0, 0.0, 18.470154]], "positions": [[7.258079, 2.406309, 14.972678], [2.289772, 2.342393, 14.972678], [2.276704, 4.948557, 14.748433], [9.851175, 5.025541, 14.972678], [7.408797, -0.097714, 14.971954], [8.621366, 3.665269, 16.69369], [3.519581, 3.702665, 16.69369], [6.050764, 1.133023, 16.699809], [1.012114, 1.154787, 16.765464], [8.618351, 1.1765, 16.69369], [9.856446, 4.936502, 0.019032], [7.332668, -0.098596, 0.019027], [7.347118, 2.411579, 0.019032], [2.284502, 2.431431, 0.019032], [2.276704, 4.948557, 0.024066], [1.012114, 1.154787, 1.764194], [8.615905, 1.16984, 1.820847], [8.614706, 3.667715, 1.820847], [3.526241, 3.700219, 1.820847], [6.072527, 1.157556, 1.796407], [2.262841, 2.375384, 3.533376], [2.276704, 4.948557, 3.768464], [4.777444, 2.482661, 3.605461], [7.398347, -0.081363, 3.605461], [7.29107, 2.43324, 3.533376], [8.144477, 2.118491, 12.826607], [2.57759, 3.228791, 12.826607], [9.563358, 4.139142, 12.826607], [6.523708, 0.20091, 12.82511], [1.012114, 1.154787, 13.046246], [2.276704, 4.948557, 11.037237], [4.319779, 3.429485, 11.102641], [6.319318, 1.944554, 11.099044], [8.345172, 0.376302, 11.102641], [7.821169, 3.938448, 11.102641], [6.605235, 0.165142, 9.300209], [1.012114, 1.154787, 9.314739], [8.094649, 2.188077, 9.29872], [2.508004, 3.178962, 9.29872], [9.632944, 4.188971, 9.29872], [8.268633, 0.415355, 7.438859], [2.642441, 1.462564, 7.507962], [2.276704, 4.948557, 7.548781], [4.280726, 3.352947, 7.438859], [6.37825, 2.05364, 7.507962], [2.46838, 3.251152, 5.726955], [9.672567, 4.116782, 5.726955], [6.05084, 1.143509, 5.272532], [1.012114, 1.154787, 5.51264], [8.166838, 2.227701, 5.726955], [2.20297, -0.121891, 14.971954], [7.347152, 4.874823, 14.971954], [4.805884, -0.109803, 14.750465], [4.793795, 2.493111, 14.971954], [4.882868, 4.961624, 14.972678], [3.563058, 1.135077, 16.699809], [6.048709, -1.354683, 16.699809], [3.522596, 6.191434, 16.69369], [6.070474, 3.683967, 16.765464], [6.090184, 6.234911, 16.699809], [4.794676, 2.416982, 0.019027], [4.79383, 4.956354, 0.019032], [2.279099, -0.12101, 0.019027], [7.346271, 4.950952, 0.019027], [4.805884, -0.109803, 0.035563], [6.070474, 3.683967, 1.764194], [6.06842, 6.210378, 1.796407], [3.538525, 1.156841, 1.796407], [6.073242, -1.376446, 1.796407], [3.525042, 6.198093, 1.820847], [7.363503, 4.885273, 3.605461], [4.805884, -0.109803, 3.518454], [9.878106, 4.99255, 3.533376], [4.849877, 4.934694, 3.533376], [2.21342, -0.138243, 3.605461], [3.088059, -0.420516, 12.82511], [7.645777, 5.759912, 12.82511], [4.495171, 1.608021, 12.82511], [3.99647, 5.249442, 12.826607], [6.070474, 3.683967, 13.046246], [4.805884, -0.109803, 11.029408], [6.860241, -1.623238, 11.099044], [3.795775, 6.991631, 11.102641], [5.821629, 5.423379, 11.099044], [2.751526, 1.403632, 11.099044], [4.046299, 5.179856, 9.29872], [6.070474, 3.683967, 9.314739], [3.006532, -0.384747, 9.300209], [7.610008, 5.678384, 9.300209], [4.530939, 1.689549, 9.300209], [5.762697, 5.314293, 7.507962], [7.860222, 4.014986, 7.438859], [4.805884, -0.109803, 7.296811], [6.969327, -1.682169, 7.507962], [3.872314, 6.952578, 7.438859], [8.588375, 6.23278, 5.272532], [3.552572, 1.135154, 5.272532], [3.974109, 5.140233, 5.726955], [6.070474, 3.683967, 5.51264], [3.560927, -1.363114, 5.272532]]}, "relaxed_by_dft_angstrom": {"symbols": ["Cu", "Cu", "Cu", "Cu", "Cu", "Cu", "Cu", "Cu", "Cu", "Cu", "Cu", "Cu", "Cu", "Cu", "Cu", "Cu", "Cu", "Cu", "Cu", "Cu", "Cu", "Cu", "Cu", "Cu", "Cu", "Cu", "Cu", "Cu", "Cu", "Cu", "Cu", "Cu", "Cu", "Cu", "Cu", "Cu", "Cu", "Cu", "Cu", "Cu", "Cu", "Cu", "Cu", "Cu", "Cu", "Cu", "Cu", "Cu", "Cu", "Cu", "Cu", "Cu", "Cu", "Cu", "Cu", "Cu", "Cu", "Cu", "Cu", "Cu", "Cu", "Cu", "Cu", "Cu", "Cu", "Cu", "Cu", "Cu", "Cu", "Cu", "Cu", "Cu", "Cu", "Cu", "Cu", "Cu", "Cu", "Cu", "Cu", "Cu", "Cu", "Cu", "Cu", "Cu", "Cu", "Cu", "Cu", "Cu", "Cu", "Cu", "Cu", "Cu", "Sn", "Cu", "Cu", "Cu", "Cu", "Cu", "Cu", "Cu"], "cell": [[7.587539, -2.52918, 0.0], [2.52918, 7.587539, 0.0], [0.0, 0.0, 18.470154]], "positions": [[7.258896, 2.404987, 14.973809], [2.291094, 2.34321, 14.973809], [2.276704, 4.948557, 14.750352], [9.849854, 5.024724, 14.973809], [7.407323, -0.099509, 14.973104], [8.61987, 3.665284, 16.692128], [3.521077, 3.702649, 16.692128], [6.049712, 1.13341, 16.701803], [1.012114, 1.154787, 16.767724], [8.618336, 1.175004, 16.692128], [9.855556, 4.935668, 0.016816], [7.333845, -0.096155, 0.019496], [7.347952, 2.410689, 0.016816], [2.285392, 2.432266, 0.016816], [2.276704, 4.948557, 0.019635], [1.012114, 1.154787, 1.760172], [8.616904, 1.169958, 1.818807], [8.614825, 3.666716, 1.818807], [3.526122, 3.701217, 1.818807], [6.073559, 1.160852, 1.794698], [2.26145, 2.374431, 3.535839], [2.276704, 4.948557, 3.766113], [4.778864, 2.477102, 3.594108], [7.392789, -0.082783, 3.594108], [7.290117, 2.434631, 3.535839], [8.14265, 2.125212, 12.826944], [2.570869, 3.226963, 12.826944], [9.570078, 4.14097, 12.826944], [6.524915, 0.203796, 12.827746], [1.012114, 1.154787, 13.04349], [2.276704, 4.948557, 11.034831], [4.314, 3.428536, 11.102606], [6.315137, 1.944202, 11.100544], [8.344223, 0.38208, 11.102606], [7.826947, 3.939397, 11.102606], [6.606019, 0.166958, 9.301209], [1.012114, 1.154787, 9.31772], [8.090467, 2.18958, 9.299281], [2.506501, 3.174781, 9.299281], [9.634447, 4.193153, 9.299281], [8.275447, 0.414381, 7.449213], [2.642085, 1.461905, 7.505408], [2.276704, 4.948557, 7.555338], [4.2817, 3.359761, 7.449213], [6.377592, 2.053996, 7.505408], [2.47016, 3.25134, 5.731405], [9.670787, 4.116594, 5.731405], [6.047442, 1.144844, 5.266844], [1.012114, 1.154787, 5.510377], [8.167026, 2.225921, 5.731405], [2.204444, -0.120096, 14.973104], [7.345357, 4.876297, 14.973104], [4.805884, -0.109803, 14.749717], [4.79559, 2.491637, 14.973104], [4.882051, 4.962946, 14.973809], [3.562671, 1.134025, 16.701803], [6.049096, -1.353631, 16.701803], [3.522611, 6.19293, 16.692128], [6.070474, 3.683967, 16.767724], [6.091236, 6.234524, 16.701803], [4.792236, 2.418159, 0.019496], [4.792995, 4.957244, 0.016816], [2.277922, -0.12345, 0.019496], [7.348711, 4.949775, 0.019496], [4.805884, -0.109803, 0.03994], [6.070474, 3.683967, 1.760172], [6.067388, 6.207082, 1.794698], [3.535229, 1.157873, 1.794698], [6.076538, -1.377478, 1.794698], [3.524044, 6.197975, 1.818807], [7.362083, 4.890831, 3.594108], [4.805884, -0.109803, 3.509295], [9.879497, 4.993503, 3.535839], [4.85083, 4.933303, 3.535839], [2.218978, -0.136822, 3.594108], [3.086852, -0.423401, 12.827746], [7.648662, 5.758704, 12.827746], [4.492285, 1.609229, 12.827746], [3.998298, 5.242722, 12.826944], [6.070474, 3.683967, 13.04349], [4.805884, -0.109803, 11.033842], [6.859888, -1.619056, 11.100544], [3.796725, 6.985853, 11.102606], [5.82581, 5.423732, 11.100544], [2.751879, 1.399451, 11.100544], [4.05048, 5.178353, 9.299281], [6.070474, 3.683967, 9.31772], [3.005749, -0.386564, 9.301209], [7.611825, 5.677601, 9.301209], [4.529123, 1.690332, 9.301209], [5.763356, 5.313937, 7.505408], [7.859247, 4.008173, 7.449213], [4.805884, -0.109803, 7.302664], [6.969682, -1.681511, 7.505408], [3.8655, 6.953552, 7.449213], [8.589711, 6.236178, 5.266844], [3.551237, 1.131756, 5.266844], [3.973921, 5.142013, 5.731405], [6.070474, 3.683967, 5.510377], [3.564325, -1.36445, 5.266844]]}}, {"cell": "Σ5(100) twist boundary with one Sn", "site": "in place of one Cu, 0.0 Å from site 2, 12 neighbours at 2.69–2.70 Å and the next at 3.51", "energy_from_the_grain_eV": -0.746, "k_mesh": [4, 4, 2], "energy_eV": -662524.149996905, "stress_GPa": [[0.7811, 0.0, 0.0], [0.0, 0.7811, -0.0], [0.0, -0.0, -0.9085]], "total_site_moment_bohr_magnetons": 0.0, "start_made_by": "relaxation in the learned potential PET-OMat", "start_angstrom": {"symbols": ["Cu", "Cu", "Cu", "Cu", "Cu", "Cu", "Cu", "Cu", "Cu", "Cu", "Cu", "Cu", "Cu", "Cu", "Cu", "Cu", "Cu", "Cu", "Cu", "Cu", "Cu", "Sn", "Cu", "Cu", "Cu", "Cu", "Cu", "Cu", "Cu", "Cu", "Cu", "Cu", "Cu", "Cu", "Cu", "Cu", "Cu", "Cu", "Cu", "Cu", "Cu", "Cu", "Cu", "Cu", "Cu", "Cu", "Cu", "Cu", "Cu", "Cu", "Cu", "Cu", "Cu", "Cu", "Cu", "Cu", "Cu", "Cu", "Cu", "Cu", "Cu", "Cu", "Cu", "Cu", "Cu", "Cu", "Cu", "Cu", "Cu", "Cu", "Cu", "Cu", "Cu", "Cu", "Cu", "Cu", "Cu", "Cu", "Cu", "Cu", "Cu", "Cu", "Cu", "Cu", "Cu", "Cu", "Cu", "Cu", "Cu", "Cu", "Cu", "Cu", "Cu", "Cu", "Cu", "Cu", "Cu", "Cu", "Cu", "Cu"], "cell": [[7.587539, -2.52918, 0.0], [2.52918, 7.587539, 0.0], [0.0, 0.0, 18.470154]], "positions": [[7.2611, 2.40717, 14.936334], [2.28891, 2.345416, 14.936334], [2.276703, 4.948557, 14.718047], [9.852035, 5.022519, 14.936334], [7.411278, -0.097624, 14.934631], [8.620353, 3.666669, 16.662397], [3.520592, 3.701266, 16.662397], [6.049607, 1.134732, 16.656612], [1.012113, 1.154788, 16.730161], [8.61695, 1.175488, 16.662397], [9.856894, 4.949703, -0.018452], [7.319855, -0.095486, -0.016181], [7.333916, 2.412029, -0.018452], [2.284051, 2.418231, -0.018452], [2.276703, 4.948557, -0.01246], [1.012113, 1.154788, 1.725693], [8.580886, 1.15647, 1.75785], [8.601335, 3.702733, 1.75785], [3.53961, 3.665202, 1.75785], [6.03249, 1.143245, 1.793162], [2.275722, 2.254244, 3.572201], [2.276703, 4.948557, 3.786564], [4.755927, 2.476873, 3.546075], [7.392558, -0.059847, 3.546075], [7.169929, 2.420358, 3.572201], [8.147656, 2.113402, 12.789753], [2.582678, 3.231972, 12.789753], [9.558267, 4.135963, 12.789753], [6.524411, 0.200006, 12.789593], [1.012113, 1.154788, 13.011241], [2.276703, 4.948557, 10.989623], [4.325529, 3.434134, 11.064134], [6.3212, 1.942825, 11.0663], [8.349819, 0.370551, 11.064134], [7.815416, 3.9338, 11.064134], [6.587312, 0.146572, 9.275413], [1.012113, 1.154788, 9.27206], [8.079931, 2.160554, 9.266155], [2.535526, 3.164246, 9.266155], [9.605418, 4.203688, 9.266155], [8.343856, 0.360051, 7.481137], [2.768239, 1.397623, 7.478632], [2.276703, 4.948557, 7.535578], [4.336029, 3.428171, 7.481137], [6.313308, 1.927841, 7.478632], [2.577068, 3.176028, 5.774571], [9.563877, 4.191906, 5.774571], [6.524917, 0.175034, 5.725707], [1.012113, 1.154788, 5.518921], [8.091713, 2.119013, 5.774571], [2.200487, -0.121981, 14.934631], [7.347241, 4.872341, 14.934631], [4.805882, -0.109802, 14.711422], [4.793704, 2.495593, 14.934631], [4.879845, 4.960764, 14.936334], [3.561348, 1.133922, 16.656612], [6.050417, -1.353527, 16.656612], [3.523995, 6.192446, 16.662397], [6.070472, 3.683967, 16.730161], [6.091338, 6.233202, 16.656612], [4.791566, 2.404171, -0.016181], [4.807029, 4.955905, -0.018452], [2.291909, -0.124119, -0.016181], [7.349379, 4.963764, -0.016181], [4.805882, -0.109802, -0.015521], [6.070472, 3.683967, 1.725693], [6.108455, 6.22469, 1.793162], [3.552835, 1.116805, 1.793162], [6.05893, -1.33641, 1.793162], [3.560058, 6.211464, 1.75785], [7.385017, 4.891061, 3.546075], [4.805882, -0.109802, 3.776583], [9.865222, 5.11369, 3.572201], [4.971016, 4.947577, 3.572201], [2.219207, -0.159757, 3.546075], [3.087354, -0.419611, 12.789593], [7.644871, 5.759208, 12.789593], [4.496074, 1.608726, 12.789593], [3.993289, 5.254532, 12.789753], [6.070472, 3.683967, 13.011241], [4.805882, -0.109802, 10.998961], [6.858509, -1.62512, 11.0663], [3.791126, 6.997383, 11.064134], [5.819744, 5.42511, 11.0663], [2.753255, 1.405516, 11.0663], [4.061014, 5.207381, 9.266155], [6.070472, 3.683967, 9.27206], [3.024452, -0.366177, 9.275413], [7.591437, 5.696307, 9.275413], [4.549508, 1.671628, 9.275413], [5.827637, 5.440093, 7.478632], [7.804916, 3.939763, 7.481137], [4.805882, -0.109802, 7.538885], [6.843526, -1.617228, 7.478632], [3.797089, 7.007883, 7.481137], [7.619899, 5.758703, 5.725707], [4.521046, 1.609232, 5.725707], [4.049232, 5.248922, 5.774571], [6.070472, 3.683967, 5.518921], [3.086848, -0.394639, 5.725707]]}, "relaxed_by_dft_angstrom": {"symbols": ["Cu", "Cu", "Cu", "Cu", "Cu", "Cu", "Cu", "Cu", "Cu", "Cu", "Cu", "Cu", "Cu", "Cu", "Cu", "Cu", "Cu", "Cu", "Cu", "Cu", "Cu", "Sn", "Cu", "Cu", "Cu", "Cu", "Cu", "Cu", "Cu", "Cu", "Cu", "Cu", "Cu", "Cu", "Cu", "Cu", "Cu", "Cu", "Cu", "Cu", "Cu", "Cu", "Cu", "Cu", "Cu", "Cu", "Cu", "Cu", "Cu", "Cu", "Cu", "Cu", "Cu", "Cu", "Cu", "Cu", "Cu", "Cu", "Cu", "Cu", "Cu", "Cu", "Cu", "Cu", "Cu", "Cu", "Cu", "Cu", "Cu", "Cu", "Cu", "Cu", "Cu", "Cu", "Cu", "Cu", "Cu", "Cu", "Cu", "Cu", "Cu", "Cu", "Cu", "Cu", "Cu", "Cu", "Cu", "Cu", "Cu", "Cu", "Cu", "Cu", "Cu", "Cu", "Cu", "Cu", "Cu", "Cu", "Cu", "Cu"], "cell": [[7.587539, -2.52918, 0.0], [2.52918, 7.587539, 0.0], [0.0, 0.0, 18.470154]], "positions": [[7.261682, 2.407997, 14.935396], [2.288083, 2.345997, 14.935396], [2.276703, 4.948557, 14.720493], [9.852862, 5.021937, 14.935396], [7.410896, -0.096708, 14.935207], [8.619648, 3.667651, 16.662115], [3.521297, 3.700283, 16.662115], [6.047406, 1.138617, 16.655044], [1.012113, 1.154788, 16.73184], [8.615968, 1.174783, 16.662115], [9.857047, 4.94901, -0.017285], [7.316449, -0.091927, -0.017914], [7.334609, 2.412183, -0.017285], [2.283897, 2.418924, -0.017285], [2.276703, 4.948557, -0.01474], [1.012113, 1.154788, 1.720794], [8.578108, 1.154781, 1.757651], [8.599646, 3.705511, 1.757651], [3.541299, 3.662424, 1.757651], [6.030236, 1.145338, 1.794587], [2.27426, 2.253457, 3.569304], [2.276703, 4.948557, 3.773098], [4.756158, 2.478878, 3.549894], [7.394563, -0.060078, 3.549894], [7.169142, 2.42182, 3.569304], [8.148166, 2.113574, 12.789458], [2.582506, 3.232481, 12.789458], [9.558439, 4.135454, 12.789458], [6.525629, 0.199, 12.78967], [1.012113, 1.154788, 13.009577], [2.276703, 4.948557, 10.985192], [4.325554, 3.436016, 11.064907], [6.320182, 1.941018, 11.066072], [8.3517, 0.370526, 11.064907], [7.81539, 3.931919, 11.064907], [6.59014, 0.145492, 9.276322], [1.012113, 1.154788, 9.272299], [8.07775, 2.158343, 9.267431], [2.537737, 3.162065, 9.267431], [9.603208, 4.205869, 9.267431], [8.345941, 0.360401, 7.480932], [2.769702, 1.398836, 7.479339], [2.276703, 4.948557, 7.543181], [4.33568, 3.430257, 7.480932], [6.314521, 1.926378, 7.479339], [2.579399, 3.178323, 5.772132], [9.561546, 4.189611, 5.772132], [6.524038, 0.172172, 5.728323], [1.012113, 1.154788, 5.521613], [8.094008, 2.116681, 5.772132], [2.200868, -0.122897, 14.935207], [7.348157, 4.872723, 14.935207], [4.805882, -0.109802, 14.712938], [4.792788, 2.495212, 14.935207], [4.879263, 4.959937, 14.935396], [3.557463, 1.131722, 16.655044], [6.054301, -1.351326, 16.655044], [3.524977, 6.193152, 16.662115], [6.070472, 3.683967, 16.73184], [6.093538, 6.229318, 16.655044], [4.788007, 2.400765, -0.017914], [4.806336, 4.955752, -0.017285], [2.295315, -0.127678, -0.017914], [7.352938, 4.96717, -0.017914], [4.805882, -0.109802, -0.017304], [6.070472, 3.683967, 1.720794], [6.110708, 6.222596, 1.794587], [3.550742, 1.114552, 1.794587], [6.061023, -1.334156, 1.794587], [3.562837, 6.213153, 1.757651], [7.384786, 4.889056, 3.549894], [4.805882, -0.109802, 3.775589], [9.866685, 5.114477, 3.569304], [4.971803, 4.946114, 3.569304], [2.217202, -0.159526, 3.549894], [3.086136, -0.418605, 12.78967], [7.643865, 5.75799, 12.78967], [4.49708, 1.609944, 12.78967], [3.992779, 5.25436, 12.789458], [6.070472, 3.683967, 13.009577], [4.805882, -0.109802, 10.997252], [6.856702, -1.624102, 11.066072], [3.789244, 6.997409, 11.064907], [5.820763, 5.426917, 11.066072], [2.755062, 1.404497, 11.066072], [4.063195, 5.209591, 9.267431], [6.070472, 3.683967, 9.272299], [3.021625, -0.365097, 9.276322], [7.590357, 5.69348, 9.276322], [4.550588, 1.674455, 9.276322], [5.826424, 5.441556, 7.479339], [7.805265, 3.937678, 7.480932], [4.805882, -0.109802, 7.545641], [6.842063, -1.618441, 7.479339], [3.795003, 7.007534, 7.480932], [7.617037, 5.759581, 5.728323], [4.523908, 1.608353, 5.728323], [4.046937, 5.251253, 5.772132], [6.070472, 3.683967, 5.521613], [3.087727, -0.391777, 5.728323]]}}, {"cell": "Σ5(100) twist boundary with one Sn", "site": "in place of one Cu, 0.1 Å from site 3, with like sites only 2.49 Å apart, 12 neighbours at 2.56–2.69 Å and the next at 3.48", "energy_from_the_grain_eV": -0.192, "k_mesh": [4, 4, 2], "energy_eV": -662523.5844044725, "stress_GPa": [[0.6254, -0.0009, 0.1994], [-0.0009, 0.7062, 0.0299], [0.1994, 0.0299, -1.1308]], "total_site_moment_bohr_magnetons": 0.0, "start_made_by": "relaxation in the learned potential PET-OMat", "start_angstrom": {"symbols": ["Cu", "Cu", "Cu", "Cu", "Cu", "Cu", "Cu", "Cu", "Cu", "Cu", "Cu", "Cu", "Cu", "Cu", "Cu", "Cu", "Cu", "Cu", "Cu", "Cu", "Cu", "Cu", "Cu", "Cu", "Cu", "Cu", "Cu", "Cu", "Cu", "Cu", "Cu", "Cu", "Cu", "Cu", "Cu", "Cu", "Cu", "Cu", "Cu", "Cu", "Cu", "Cu", "Cu", "Cu", "Cu", "Cu", "Cu", "Cu", "Cu", "Cu", "Cu", "Cu", "Cu", "Cu", "Cu", "Sn", "Cu", "Cu", "Cu", "Cu", "Cu", "Cu", "Cu", "Cu", "Cu", "Cu", "Cu", "Cu", "Cu", "Cu", "Cu", "Cu", "Cu", "Cu", "Cu", "Cu", "Cu", "Cu", "Cu", "Cu", "Cu", "Cu", "Cu", "Cu", "Cu", "Cu", "Cu", "Cu", "Cu", "Cu", "Cu", "Cu", "Cu", "Cu", "Cu", "Cu", "Cu", "Cu", "Cu", "Cu"], "cell": [[7.587539, -2.52918, 0.0], [2.52918, 7.587539, 0.0], [0.0, 0.0, 18.470154]], "positions": [[7.240886, 2.399399, 14.909118], [2.143524, 2.433563, 14.87341], [2.253721, 5.005253, 14.708534], [9.652598, 5.065523, 14.895329], [7.326682, -0.09343, 14.945134], [8.52864, 3.675416, 16.682668], [3.456375, 3.756446, 16.686949], [6.075725, 1.134174, 16.697777], [0.84805, 1.153119, 16.739609], [8.562387, 1.19456, 16.692484], [9.750332, 4.939425, 0.046038], [7.255884, -0.105761, 0.054608], [7.287954, 2.401118, 0.051218], [2.190438, 2.446057, 0.065554], [2.200216, 4.962967, 0.041849], [0.93323, 1.139625, 1.785315], [8.546759, 1.179983, 1.856639], [8.543209, 3.657156, 1.867201], [3.445807, 3.695197, 1.842672], [5.985704, 1.127063, 1.856525], [2.204259, 2.347989, 3.566019], [2.243851, 4.954928, 3.798146], [4.70667, 2.490682, 3.585206], [7.340973, -0.119169, 3.555894], [7.190992, 2.382438, 3.610301], [8.226462, 2.119063, 12.77882], [2.700542, 3.248265, 12.764643], [9.68679, 4.135642, 12.744975], [6.598885, 0.203396, 12.74485], [1.038642, 1.197346, 12.95039], [2.363016, 4.95171, 10.961928], [4.413765, 3.446389, 11.021919], [6.410591, 1.947639, 11.023941], [8.432978, 0.385391, 11.03685], [7.90321, 3.935383, 11.048288], [6.670212, 0.1545, 9.239586], [1.092955, 1.166155, 9.240417], [8.164134, 2.169219, 9.238642], [2.614683, 3.168501, 9.241248], [9.685533, 4.20622, 9.237488], [8.433, 0.377003, 7.439684], [2.831773, 1.41318, 7.439652], [2.354787, 4.943063, 7.517698], [4.401163, 3.439528, 7.453411], [6.399592, 1.948992, 7.456229], [2.678936, 3.229267, 5.691703], [9.653674, 4.134539, 5.747465], [6.596429, 0.211524, 5.733706], [1.046393, 1.167031, 5.506098], [8.213089, 2.125048, 5.719439], [1.968859, -0.206345, 14.797046], [7.208795, 4.866369, 14.940689], [4.834032, -0.166712, 14.635153], [4.772953, 2.548285, 14.850721], [4.783287, 4.943549, 14.95324], [3.481615, 1.091408, 16.587422], [5.936131, -1.367274, 16.704413], [3.409721, 6.216188, 16.686668], [6.005885, 3.644106, 16.762781], [5.968034, 6.122495, 16.712962], [4.746965, 2.412577, 0.077545], [4.712281, 4.938367, 0.055103], [2.160813, -0.154078, 0.072706], [7.260605, 4.926248, 0.053807], [4.745259, -0.149119, 0.077177], [6.006868, 3.662672, 1.791087], [6.004432, 6.221561, 1.852031], [3.483674, 1.121672, 1.863078], [5.970668, -1.372674, 1.850328], [3.436254, 6.190924, 1.859958], [7.256647, 4.876128, 3.572744], [4.773611, -0.106405, 3.793317], [9.760422, 5.025938, 3.595186], [4.804303, 4.935295, 3.555213], [2.129776, -0.145488, 3.603239], [3.166252, -0.396807, 12.761958], [7.750144, 5.728892, 12.798593], [4.598643, 1.605924, 12.722837], [4.097495, 5.272541, 12.753335], [6.122213, 3.684834, 12.971107], [4.886216, -0.121441, 10.965385], [6.930736, -1.62163, 11.023439], [3.881016, 7.008802, 11.022836], [5.91659, 5.433779, 11.040866], [2.833489, 1.416584, 11.036157], [4.147263, 5.214863, 9.238813], [6.156715, 3.692905, 9.239963], [3.105479, -0.360303, 9.240779], [7.67269, 5.692918, 9.238856], [4.627009, 1.676124, 9.243411], [5.903995, 5.435612, 7.438055], [7.888992, 3.941564, 7.438238], [4.880712, -0.113957, 7.516493], [6.930376, -1.616297, 7.451514], [3.873668, 7.009573, 7.45618], [7.73891, 5.759703, 5.693205], [4.592253, 1.605244, 5.741487], [4.067697, 5.267654, 5.735746], [6.101634, 3.694574, 5.508439], [3.153699, -0.405527, 5.713352]]}, "relaxed_by_dft_angstrom": {"symbols": ["Cu", "Cu", "Cu", "Cu", "Cu", "Cu", "Cu", "Cu", "Cu", "Cu", "Cu", "Cu", "Cu", "Cu", "Cu", "Cu", "Cu", "Cu", "Cu", "Cu", "Cu", "Cu", "Cu", "Cu", "Cu", "Cu", "Cu", "Cu", "Cu", "Cu", "Cu", "Cu", "Cu", "Cu", "Cu", "Cu", "Cu", "Cu", "Cu", "Cu", "Cu", "Cu", "Cu", "Cu", "Cu", "Cu", "Cu", "Cu", "Cu", "Cu", "Cu", "Cu", "Cu", "Cu", "Cu", "Sn", "Cu", "Cu", "Cu", "Cu", "Cu", "Cu", "Cu", "Cu", "Cu", "Cu", "Cu", "Cu", "Cu", "Cu", "Cu", "Cu", "Cu", "Cu", "Cu", "Cu", "Cu", "Cu", "Cu", "Cu", "Cu", "Cu", "Cu", "Cu", "Cu", "Cu", "Cu", "Cu", "Cu", "Cu", "Cu", "Cu", "Cu", "Cu", "Cu", "Cu", "Cu", "Cu", "Cu", "Cu"], "cell": [[7.587539, -2.52918, 0.0], [2.52918, 7.587539, 0.0], [0.0, 0.0, 18.470154]], "positions": [[7.240063, 2.391763, 14.90514], [2.139566, 2.438372, 14.87489], [2.253284, 5.005919, 14.709289], [9.657976, 5.06325, 14.896128], [7.324363, -0.100879, 14.944904], [8.528232, 3.672364, 16.680404], [3.461581, 3.764077, 16.68727], [6.0796, 1.131265, 16.698205], [0.845248, 1.156359, 16.74799], [8.564386, 1.190927, 16.693106], [9.747425, 4.938444, 0.047814], [7.254691, -0.10314, 0.056164], [7.292015, 2.398164, 0.052903], [2.193947, 2.450564, 0.067119], [2.201774, 4.965395, 0.043932], [0.932076, 1.14249, 1.783365], [8.551571, 1.178785, 1.859466], [8.542238, 3.657626, 1.871113], [3.452071, 3.696114, 1.842776], [5.988341, 1.125625, 1.858937], [2.208038, 2.348972, 3.565954], [2.245865, 4.955186, 3.798286], [4.710714, 2.48843, 3.585761], [7.34399, -0.118506, 3.56024], [7.196976, 2.380939, 3.610572], [8.227528, 2.125104, 12.773798], [2.699469, 3.249032, 12.765559], [9.686259, 4.13838, 12.744124], [6.597261, 0.208885, 12.747999], [1.038221, 1.196589, 12.950701], [2.36347, 4.952471, 10.955671], [4.411805, 3.446834, 11.018692], [6.408803, 1.946583, 11.018091], [8.432779, 0.387561, 11.036807], [7.904137, 3.935743, 11.043925], [6.671173, 0.155073, 9.237834], [1.091697, 1.167652, 9.24011], [8.162571, 2.167555, 9.236669], [2.614369, 3.166675, 9.240073], [9.68307, 4.208014, 9.235643], [8.432628, 0.376863, 7.438221], [2.830461, 1.411664, 7.438512], [2.353936, 4.943207, 7.520516], [4.399505, 3.439066, 7.454254], [6.397568, 1.947444, 7.457302], [2.677348, 3.228902, 5.692197], [9.651278, 4.134681, 5.748325], [6.593509, 0.210055, 5.733603], [1.047472, 1.165798, 5.505663], [8.211177, 2.125713, 5.722402], [1.976804, -0.199348, 14.803], [7.212161, 4.860595, 14.937998], [4.831095, -0.168055, 14.636265], [4.770824, 2.551578, 14.846535], [4.786893, 4.947293, 14.946852], [3.482921, 1.098014, 16.59616], [5.934496, -1.367804, 16.703324], [3.412794, 6.220483, 16.685367], [6.005096, 3.641002, 16.763884], [5.967326, 6.119178, 16.712024], [4.750361, 2.409643, 0.079319], [4.712577, 4.940204, 0.055197], [2.161721, -0.154328, 0.073708], [7.261505, 4.923884, 0.053211], [4.744908, -0.153172, 0.080129], [6.008819, 3.659746, 1.791836], [6.003217, 6.215602, 1.851433], [3.483389, 1.120197, 1.863637], [5.970259, -1.373279, 1.853879], [3.436422, 6.194098, 1.862513], [7.256747, 4.875031, 3.575964], [4.772554, -0.110099, 3.79225], [9.761455, 5.027926, 3.598238], [4.805792, 4.934729, 3.560407], [2.132159, -0.14457, 3.600762], [3.160968, -0.396324, 12.758304], [7.746861, 5.731268, 12.797681], [4.598272, 1.60749, 12.719895], [4.095652, 5.272808, 12.750544], [6.124206, 3.682803, 12.964718], [4.886133, -0.120656, 10.961409], [6.929158, -1.618217, 11.023098], [3.877571, 7.007984, 11.017719], [5.916346, 5.434784, 11.037319], [2.832194, 1.415555, 11.035029], [4.148445, 5.215845, 9.236454], [6.155388, 3.69317, 9.238583], [3.103353, -0.361361, 9.239714], [7.673636, 5.692334, 9.237612], [4.623465, 1.676108, 9.24211], [5.904097, 5.436431, 7.437339], [7.88804, 3.939953, 7.43976], [4.879217, -0.113689, 7.519312], [6.929445, -1.615978, 7.450608], [3.871035, 7.009601, 7.457915], [7.734393, 5.758214, 5.696595], [4.590058, 1.60448, 5.741047], [4.066424, 5.267764, 5.737989], [6.101796, 3.690828, 5.510887], [3.149904, -0.404269, 5.713971]]}}], "run_times": ["r²SCAN equation of state in the DFT code (1 atoms): 16 s on 16 vCPUs (Intel Xeon).", "vibrations with the learned potential PET-OMat (108 atoms): 66 s on 16 vCPUs (Intel Xeon).", "search for sites, and vibrations, with the learned potential PET-OMat, 4 runs (88 to 108 atoms): 72 to 306 s each on 16 vCPUs (AMD EPYC, Intel Xeon).", "r²SCAN relaxation, 14 runs (88 to 108 atoms): 35 to 469 s each on 16 vCPUs (AMD EPYC, Intel Xeon).", "search for the boundary's structure with the learned potential PET-OMat, 3 runs (88 to 100 atoms): 44 to 54 s each on 16 vCPUs (Intel Xeon)."]}